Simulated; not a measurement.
{"material": "Mn in W at 400 K", "family": "solutes at the grain boundaries of liners, plugs and other chip metals", "design": {"metal": "W", "solute": "Mn", "kelvin": 400}, "subject": "A solute's segregation to high-angle grain boundaries of a metal", "method": "The DFT code: r²SCAN with PAW at 420 eV and Gaussian smearing of 0.2 eV, extrapolated to none, with spin where the host is Co, and a starting spin on solutes that may keep one. One solute lies in a crystal of 96 to 128 atoms, or at one of three high-angle boundaries in a periodic bicrystal of 80 to 112. The learned potential PET-OMat (or PET-MAD, for Ti, and for O and F in Co, Mo and W) picks up to four sites at each, and DFT relaxes them. The boundaries' widths, the harmonic vibrations and the thermal expansion come from such a potential. White and Coghlan's isotherm combines the sites. Each energy is corrected, from DFT's stress, for the strain that the cell would release if the grain could swell or the boundary widen. The boundary's stiffness is the potential's.", "check_against_measurements": {"summary": "No usable free energy of one solute was found measured in any of these metals, so the checks are on others. On fourteen pairs in Cu, Ni, Al, Pt and Nb, the change between two solutes was 0.28 eV off, against 0.46 for predicting no change, and on ten in Fe it was 0.55 against 0.35, mostly since P and S were 1.1 and 0.7 eV too strong, with nearly every large change in the right direction. The measured values were about 0.6 of ours, so the error grows with the strength. Four pairs in hcp metals were checked, which is too few for a verdict. Ca and Y in Mg (−0.37 and −0.25 eV) were near the −0.32 and −0.27 that we derived from single boundaries' profiles (Mouhib 2024, whose own value from the peak is about −0.16, and Robson 2016). Co and Cr in Zr were too strong by 1.2 and 0.5 eV, against tracer diffusion's −0.07 and 0 (Corvalán Moya 2007), and the cause is unchecked. In an as-grown Ru film, which needn't be at equilibrium, one impurity that segregates in our calculation wasn't enriched at the boundaries (Wang and co-workers). Nothing checks the deepest site or the added volume, and the clean boundaries' energies, which the reports print, failed a check against hot metals, by threefold in W and Mo.", "properties": {"free energy of segregation to the boundaries": {"bar": "unchecked", "least_change_taken_as_resolved": "0.7 eV"}}, "failed": {"a clean boundary's energy": "an error in a change of 0.60 in the logarithm, against a bar of 0.30 and 0.50 for predicting no change"}}, "limits": "Three ordered boundaries stand for a polycrystal's. The sites fill independently, so solutes neither attract nor repel one another, beyond their own images 5 to 10 Å away. Whether the solute would dissolve or precipitate isn't tested. A site is set aside if the boundary rebuilds around it and stays so without the solute. In the small cell one grain can slide about 1 Å towards a solute. Such sites are kept, and their number is rough. A solute with no preference comes out near −0.05 eV, since the sites that are counted can make several monolayers. The boundaries in Ti, hcp Co and Au include twins or other boundaries of low energy, since some that are more general rebuild in the potential. r²SCAN in the DFT code gives hcp Co a fault of −75 mJ/m², against a measured 27 (Korner 1983), and magnetises Pd, which is held nonmagnetic here. The causes are unchecked. A solute with spin starts from one state in each cell, and no lower one is sought. In test cells of non-magnetic metals, of which only Cu's had a grain boundary, other starts lowered none by more than 0.13 eV, except Co in Au (0.7 eV). At the twist boundaries of Ti and hcp Co, the k-mesh lacks some of the cell's symmetry along its long axis, which the DFT code may warn of. The effect wasn't measured.", "values": [{"property": "volume that one dissolved atom adds", "value": -2.238, "unit": "Å³"}, {"property": "free energy of segregation to the boundaries", "value": -0.735, "unit": "eV"}, {"property": "segregation energy at the deepest site that was calculated", "value": -1.089, "unit": "eV"}], "free_energy_of_segregation_eV_by_kelvin": {"400": -0.735, "500": -0.719, "600": -0.703, "700": -0.685, "800": -0.666, "900": -0.646}, "report": "W is bcc here, with a = 3.169 Å and a bulk modulus of 320 GPa.\nIn the grain, Mn (in place of one W, 14 neighbours at 2.75–3.14 Å and the next at 4.48, +3.3 µB) changes the volume by -2.24 Å³, or -14% of one W atom's. The learned potential PET-OMat relaxed that cell, and r²SCAN relaxed it further.\nThe energy to move one Mn from the grain to each site, without vibrations, so that a negative one attracts it. The learned potential PET-OMat picked and first relaxed these sites, and r²SCAN in the DFT code relaxed them further wherever its forces asked for that. A site's number names a place in that clean boundary, and is the same for every solute in this metal. Its count can take in other sites that are nearly alike.\n  Σ3(111) tilt, clean 2.58 J/m² at 0 K:\n    -0.85 eV, counted as 5.7 sites/nm² (interstitial, 11 neighbours at 2.25–2.89 Å and the next at 3.95, +1.2 µB)\n    -0.74 eV, counted as 11.5 sites/nm² (in place of one W, 0.1 Å from site 1, with like sites only 2.49 Å apart, 11 neighbours at 2.41–2.97 Å and the next at 4.20, +1.7 µB)\n  Σ5(310) tilt, clean 2.38 J/m² at 0 K:\n    -0.36 eV, counted as 12.6 sites/nm² (in place of one W, 0.1 Å from site 1, with like sites only 2.57 Å apart, 6 neighbours at 2.52–2.73 Å and the next at 3.05, +3.0 µB)\n    -0.09 eV, counted as 12.6 sites/nm² (in place of one W, 0.1 Å from site 3, 13 neighbours at 2.67–3.19 Å and the next at 4.09, +3.1 µB)\n    +0.28 eV, counted as 6.3 sites/nm² (interstitial, 9 neighbours at 2.27–2.87 Å and the next at 3.76)\n  Σ5(210) tilt, clean 2.93 J/m² at 0 K:\n    -1.09 eV, counted as 4.5 sites/nm² (interstitial, 10 neighbours at 2.38–3.10 Å and the next at 3.95), with an unstable mode in the potential\n    -0.80 eV, counted as 4.5 sites/nm² (in place of one W, 0.1 Å from site 2, 12 neighbours at 2.49–3.19 Å and the next at 4.08, +2.7 µB)\n    -0.72 eV, counted as 4.5 sites/nm² (in place of one W, 0.1 Å from site 4, 12 neighbours at 2.50–3.21 Å and the next at 3.96, +3.2 µB)\n    Sites set aside, since the metal stayed rebuilt in the potential once the solute was gone: 2.\nTo the three boundaries together, at 400 K and a quarter of a monolayer, the free energy of segregation is -0.73 eV. It would be -0.79 without the vibrations and thermal expansion, which are the learned potential's, on the structures that it relaxed.", "cells": [{"cell": "clean grain", "k_mesh": [6, 6, 6], "energy_eV": -1330853.9643856292, "stress_GPa": [[0.0317, 0.0, -0.0], [0.0, 0.0317, 0.0], [-0.0, 0.0, 0.0317]], "total_site_moment_bohr_magnetons": 0.0, "start_made_by": "the ideal lattice", "start_angstrom": {"symbols": ["W", "W", "W", "W", "W", "W", "W", "W", "W", "W", "W", "W", "W", "W", "W", "W", "W", "W", "W", "W", "W", "W", "W", "W", "W", "W", "W", "W", "W", "W", "W", "W", "W", "W", "W", "W", "W", "W", "W", "W", "W", "W", "W", "W", "W", "W", "W", "W", "W", "W", "W", "W", "W", "W", "W", "W", "W", "W", "W", "W", "W", "W", "W", "W", "W", "W", "W", "W", "W", "W", "W", "W", "W", "W", "W", "W", "W", "W", "W", "W", "W", "W", "W", "W", "W", "W", "W", "W", "W", "W", "W", "W", "W", "W", "W", "W", "W", "W", "W", "W", "W", "W", "W", "W", "W", "W", "W", "W", "W", "W", "W", "W", "W", "W", "W", "W", "W", "W", "W", "W", "W", "W", "W", "W", "W", "W", "W", "W"], "cell": [[12.6752, 0.0, 0.0], [0.0, 12.6752, 0.0], [0.0, 0.0, 12.6752]], "positions": [[0.0, 0.0, 0.0], [1.5844, 1.5844, 1.5844], [0.0, 0.0, 3.1688], [1.5844, 1.5844, 4.7532], [0.0, 0.0, 6.3376], [1.5844, 1.5844, 7.922], [0.0, 0.0, 9.5064], [1.5844, 1.5844, 11.0908], [0.0, 3.1688, 0.0], [1.5844, 4.7532, 1.5844], [0.0, 3.1688, 3.1688], [1.5844, 4.7532, 4.7532], [0.0, 3.1688, 6.3376], [1.5844, 4.7532, 7.922], [0.0, 3.1688, 9.5064], [1.5844, 4.7532, 11.0908], [0.0, 6.3376, 0.0], [1.5844, 7.922, 1.5844], [0.0, 6.3376, 3.1688], [1.5844, 7.922, 4.7532], [0.0, 6.3376, 6.3376], [1.5844, 7.922, 7.922], [0.0, 6.3376, 9.5064], [1.5844, 7.922, 11.0908], [0.0, 9.5064, 0.0], [1.5844, 11.0908, 1.5844], [0.0, 9.5064, 3.1688], [1.5844, 11.0908, 4.7532], [0.0, 9.5064, 6.3376], [1.5844, 11.0908, 7.922], [0.0, 9.5064, 9.5064], [1.5844, 11.0908, 11.0908], [3.1688, 0.0, 0.0], [4.7532, 1.5844, 1.5844], [3.1688, 0.0, 3.1688], [4.7532, 1.5844, 4.7532], [3.1688, 0.0, 6.3376], [4.7532, 1.5844, 7.922], [3.1688, 0.0, 9.5064], [4.7532, 1.5844, 11.0908], [3.1688, 3.1688, 0.0], [4.7532, 4.7532, 1.5844], [3.1688, 3.1688, 3.1688], [4.7532, 4.7532, 4.7532], [3.1688, 3.1688, 6.3376], [4.7532, 4.7532, 7.922], [3.1688, 3.1688, 9.5064], [4.7532, 4.7532, 11.0908], [3.1688, 6.3376, 0.0], [4.7532, 7.922, 1.5844], [3.1688, 6.3376, 3.1688], [4.7532, 7.922, 4.7532], [3.1688, 6.3376, 6.3376], [4.7532, 7.922, 7.922], [3.1688, 6.3376, 9.5064], [4.7532, 7.922, 11.0908], [3.1688, 9.5064, 0.0], [4.7532, 11.0908, 1.5844], [3.1688, 9.5064, 3.1688], [4.7532, 11.0908, 4.7532], [3.1688, 9.5064, 6.3376], [4.7532, 11.0908, 7.922], [3.1688, 9.5064, 9.5064], [4.7532, 11.0908, 11.0908], [6.3376, 0.0, 0.0], [7.922, 1.5844, 1.5844], [6.3376, 0.0, 3.1688], [7.922, 1.5844, 4.7532], [6.3376, 0.0, 6.3376], [7.922, 1.5844, 7.922], [6.3376, 0.0, 9.5064], [7.922, 1.5844, 11.0908], [6.3376, 3.1688, 0.0], [7.922, 4.7532, 1.5844], [6.3376, 3.1688, 3.1688], [7.922, 4.7532, 4.7532], [6.3376, 3.1688, 6.3376], [7.922, 4.7532, 7.922], [6.3376, 3.1688, 9.5064], [7.922, 4.7532, 11.0908], [6.3376, 6.3376, 0.0], [7.922, 7.922, 1.5844], [6.3376, 6.3376, 3.1688], [7.922, 7.922, 4.7532], [6.3376, 6.3376, 6.3376], [7.922, 7.922, 7.922], [6.3376, 6.3376, 9.5064], [7.922, 7.922, 11.0908], [6.3376, 9.5064, 0.0], [7.922, 11.0908, 1.5844], [6.3376, 9.5064, 3.1688], [7.922, 11.0908, 4.7532], [6.3376, 9.5064, 6.3376], [7.922, 11.0908, 7.922], [6.3376, 9.5064, 9.5064], [7.922, 11.0908, 11.0908], [9.5064, 0.0, 0.0], [11.0908, 1.5844, 1.5844], [9.5064, 0.0, 3.1688], [11.0908, 1.5844, 4.7532], [9.5064, 0.0, 6.3376], [11.0908, 1.5844, 7.922], [9.5064, 0.0, 9.5064], [11.0908, 1.5844, 11.0908], [9.5064, 3.1688, 0.0], [11.0908, 4.7532, 1.5844], [9.5064, 3.1688, 3.1688], [11.0908, 4.7532, 4.7532], [9.5064, 3.1688, 6.3376], [11.0908, 4.7532, 7.922], [9.5064, 3.1688, 9.5064], [11.0908, 4.7532, 11.0908], [9.5064, 6.3376, 0.0], [11.0908, 7.922, 1.5844], [9.5064, 6.3376, 3.1688], [11.0908, 7.922, 4.7532], [9.5064, 6.3376, 6.3376], [11.0908, 7.922, 7.922], [9.5064, 6.3376, 9.5064], [11.0908, 7.922, 11.0908], [9.5064, 9.5064, 0.0], [11.0908, 11.0908, 1.5844], [9.5064, 9.5064, 3.1688], [11.0908, 11.0908, 4.7532], [9.5064, 9.5064, 6.3376], [11.0908, 11.0908, 7.922], [9.5064, 9.5064, 9.5064], [11.0908, 11.0908, 11.0908]]}, "relaxed_by_dft_angstrom": {"symbols": ["W", "W", "W", "W", "W", "W", "W", "W", "W", "W", "W", "W", "W", "W", "W", "W", "W", "W", "W", "W", "W", "W", "W", "W", "W", "W", "W", "W", "W", "W", "W", "W", "W", "W", "W", "W", "W", "W", "W", "W", "W", "W", "W", "W", "W", "W", "W", "W", "W", "W", "W", "W", "W", "W", "W", "W", "W", "W", "W", "W", "W", "W", "W", "W", "W", "W", "W", "W", "W", "W", "W", "W", "W", "W", "W", "W", "W", "W", "W", "W", "W", "W", "W", "W", "W", "W", "W", "W", "W", "W", "W", "W", "W", "W", "W", "W", "W", "W", "W", "W", "W", "W", "W", "W", "W", "W", "W", "W", "W", "W", "W", "W", "W", "W", "W", "W", "W", "W", "W", "W", "W", "W", "W", "W", "W", "W", "W", "W"], "cell": [[12.6752, 0.0, 0.0], [0.0, 12.6752, 0.0], [0.0, 0.0, 12.6752]], "positions": [[-0.0, -0.0, -0.0], [1.5844, 1.5844, 1.5844], [-0.0, -0.0, 3.1688], [1.5844, 1.5844, 4.7532], [-0.0, -0.0, 6.3376], [1.5844, 1.5844, 7.922], [-0.0, -0.0, 9.5064], [1.5844, 1.5844, 11.0908], [-0.0, 3.1688, -0.0], [1.5844, 4.7532, 1.5844], [-0.0, 3.1688, 3.1688], [1.5844, 4.7532, 4.7532], [-0.0, 3.1688, 6.3376], [1.5844, 4.7532, 7.922], [-0.0, 3.1688, 9.5064], [1.5844, 4.7532, 11.0908], [-0.0, 6.3376, -0.0], [1.5844, 7.922, 1.5844], [-0.0, 6.3376, 3.1688], [1.5844, 7.922, 4.7532], [-0.0, 6.3376, 6.3376], [1.5844, 7.922, 7.922], [-0.0, 6.3376, 9.5064], [1.5844, 7.922, 11.0908], [-0.0, 9.5064, -0.0], [1.5844, 11.0908, 1.5844], [-0.0, 9.5064, 3.1688], [1.5844, 11.0908, 4.7532], [-0.0, 9.5064, 6.3376], [1.5844, 11.0908, 7.922], [-0.0, 9.5064, 9.5064], [1.5844, 11.0908, 11.0908], [3.1688, -0.0, -0.0], [4.7532, 1.5844, 1.5844], [3.1688, -0.0, 3.1688], [4.7532, 1.5844, 4.7532], [3.1688, -0.0, 6.3376], [4.7532, 1.5844, 7.922], [3.1688, -0.0, 9.5064], [4.7532, 1.5844, 11.0908], [3.1688, 3.1688, -0.0], [4.7532, 4.7532, 1.5844], [3.1688, 3.1688, 3.1688], [4.7532, 4.7532, 4.7532], [3.1688, 3.1688, 6.3376], [4.7532, 4.7532, 7.922], [3.1688, 3.1688, 9.5064], [4.7532, 4.7532, 11.0908], [3.1688, 6.3376, -0.0], [4.7532, 7.922, 1.5844], [3.1688, 6.3376, 3.1688], [4.7532, 7.922, 4.7532], [3.1688, 6.3376, 6.3376], [4.7532, 7.922, 7.922], [3.1688, 6.3376, 9.5064], [4.7532, 7.922, 11.0908], [3.1688, 9.5064, -0.0], [4.7532, 11.0908, 1.5844], [3.1688, 9.5064, 3.1688], [4.7532, 11.0908, 4.7532], [3.1688, 9.5064, 6.3376], [4.7532, 11.0908, 7.922], [3.1688, 9.5064, 9.5064], [4.7532, 11.0908, 11.0908], [6.3376, -0.0, -0.0], [7.922, 1.5844, 1.5844], [6.3376, -0.0, 3.1688], [7.922, 1.5844, 4.7532], [6.3376, -0.0, 6.3376], [7.922, 1.5844, 7.922], [6.3376, -0.0, 9.5064], [7.922, 1.5844, 11.0908], [6.3376, 3.1688, -0.0], [7.922, 4.7532, 1.5844], [6.3376, 3.1688, 3.1688], [7.922, 4.7532, 4.7532], [6.3376, 3.1688, 6.3376], [7.922, 4.7532, 7.922], [6.3376, 3.1688, 9.5064], [7.922, 4.7532, 11.0908], [6.3376, 6.3376, -0.0], [7.922, 7.922, 1.5844], [6.3376, 6.3376, 3.1688], [7.922, 7.922, 4.7532], [6.3376, 6.3376, 6.3376], [7.922, 7.922, 7.922], [6.3376, 6.3376, 9.5064], [7.922, 7.922, 11.0908], [6.3376, 9.5064, -0.0], [7.922, 11.0908, 1.5844], [6.3376, 9.5064, 3.1688], [7.922, 11.0908, 4.7532], [6.3376, 9.5064, 6.3376], [7.922, 11.0908, 7.922], [6.3376, 9.5064, 9.5064], [7.922, 11.0908, 11.0908], [9.5064, -0.0, -0.0], [11.0908, 1.5844, 1.5844], [9.5064, -0.0, 3.1688], [11.0908, 1.5844, 4.7532], [9.5064, -0.0, 6.3376], [11.0908, 1.5844, 7.922], [9.5064, -0.0, 9.5064], [11.0908, 1.5844, 11.0908], [9.5064, 3.1688, -0.0], [11.0908, 4.7532, 1.5844], [9.5064, 3.1688, 3.1688], [11.0908, 4.7532, 4.7532], [9.5064, 3.1688, 6.3376], [11.0908, 4.7532, 7.922], [9.5064, 3.1688, 9.5064], [11.0908, 4.7532, 11.0908], [9.5064, 6.3376, -0.0], [11.0908, 7.922, 1.5844], [9.5064, 6.3376, 3.1688], [11.0908, 7.922, 4.7532], [9.5064, 6.3376, 6.3376], [11.0908, 7.922, 7.922], [9.5064, 6.3376, 9.5064], [11.0908, 7.922, 11.0908], [9.5064, 9.5064, -0.0], [11.0908, 11.0908, 1.5844], [9.5064, 9.5064, 3.1688], [11.0908, 11.0908, 4.7532], [9.5064, 9.5064, 6.3376], [11.0908, 11.0908, 7.922], [9.5064, 9.5064, 9.5064], [11.0908, 11.0908, 11.0908]]}}, {"cell": "grain with one Mn", "site": "in place of one W, 14 neighbours at 2.75–3.14 Å and the next at 4.48, +3.3 µB", "energy_from_the_grain_eV": 0.0, "dft_version": "0.2.0", "k_mesh": [6, 6, 6], "energy_eV": -1324360.093276685, "stress_GPa": [[0.3832, -0.0, 0.0], [-0.0, 0.3832, -0.0], [0.0, -0.0, 0.3832]], "total_site_moment_bohr_magnetons": 3.18, "start_made_by": "relaxation in the learned potential PET-OMat", "start_angstrom": {"symbols": ["Mn", "W", "W", "W", "W", "W", "W", "W", "W", "W", "W", "W", "W", "W", "W", "W", "W", "W", "W", "W", "W", "W", "W", "W", "W", "W", "W", "W", "W", "W", "W", "W", "W", "W", "W", "W", "W", "W", "W", "W", "W", "W", "W", "W", "W", "W", "W", "W", "W", "W", "W", "W", "W", "W", "W", "W", "W", "W", "W", "W", "W", "W", "W", "W", "W", "W", "W", "W", "W", "W", "W", "W", "W", "W", "W", "W", "W", "W", "W", "W", "W", "W", "W", "W", "W", "W", "W", "W", "W", "W", "W", "W", "W", "W", "W", "W", "W", "W", "W", "W", "W", "W", "W", "W", "W", "W", "W", "W", "W", "W", "W", "W", "W", "W", "W", "W", "W", "W", "W", "W", "W", "W", "W", "W", "W", "W", "W", "W"], "cell": [[12.6752, 0.0, 0.0], [0.0, 12.6752, 0.0], [0.0, 0.0, 12.6752]], "positions": [[0.000457, 0.001355, 0.004553], [1.573853, 1.574752, 1.577949], [0.000457, 0.001355, 3.149687], [1.583413, 1.584311, 4.75449], [0.000457, 0.001355, 6.342153], [1.583413, 1.584311, 7.929816], [0.000457, 0.001355, 9.534619], [1.573853, 1.574752, 11.106357], [0.000457, 3.14649, 0.004553], [1.583413, 4.751293, 1.587509], [0.000457, 3.163839, 3.167036], [1.583784, 4.752985, 4.756182], [0.000457, 3.168499, 6.342153], [1.583784, 4.752985, 7.928123], [0.000457, 3.163839, 9.517269], [1.583413, 4.751293, 11.096797], [0.000457, 6.338955, 0.004553], [1.583413, 7.926618, 1.587509], [0.000457, 6.338955, 3.171697], [1.583784, 7.924926, 4.756182], [0.000457, 6.338955, 6.342153], [1.583784, 7.924926, 7.928123], [0.000457, 6.338955, 9.512609], [1.583413, 7.926618, 11.096797], [0.000457, 9.531421, 0.004553], [1.573853, 11.103159, 1.577949], [0.000457, 9.514072, 3.167036], [1.583413, 11.0936, 4.75449], [0.000457, 9.509412, 6.342153], [1.583413, 11.0936, 7.929816], [0.000457, 9.514072, 9.517269], [1.573853, 11.103159, 11.106357], [3.145592, 0.001355, 0.004553], [4.750394, 1.584311, 1.587509], [3.162941, 0.001355, 3.167036], [4.752087, 1.584682, 4.756182], [3.167601, 0.001355, 6.342153], [4.752087, 1.584682, 7.928123], [3.162941, 0.001355, 9.517269], [4.750394, 1.584311, 11.096797], [3.162941, 3.163839, 0.004553], [4.752087, 4.752985, 1.58788], [3.167328, 3.168226, 3.171423], [4.752572, 4.75347, 4.756668], [3.168182, 3.16908, 6.342153], [4.752572, 4.75347, 7.927638], [3.167328, 3.168226, 9.512882], [4.752087, 4.752985, 11.096426], [3.167601, 6.338955, 0.004553], [4.752087, 7.924926, 1.58788], [3.168182, 6.338955, 3.172278], [4.752572, 7.92444, 4.756668], [3.16891, 6.338955, 6.342153], [4.752572, 7.92444, 7.927638], [3.168182, 6.338955, 9.512028], [4.752087, 7.924926, 11.096426], [3.162941, 9.514072, 0.004553], [4.750394, 11.0936, 1.587509], [3.167328, 9.509685, 3.171423], [4.752087, 11.093228, 4.756182], [3.168182, 9.50883, 6.342153], [4.752087, 11.093228, 7.928123], [3.167328, 9.509685, 9.512882], [4.750394, 11.0936, 11.096797], [6.338057, 0.001355, 0.004553], [7.92572, 1.584311, 1.587509], [6.338057, 0.001355, 3.171697], [7.924028, 1.584682, 4.756182], [6.338057, 0.001355, 6.342153], [7.924028, 1.584682, 7.928123], [6.338057, 0.001355, 9.512609], [7.92572, 1.584311, 11.096797], [6.338057, 3.168499, 0.004553], [7.924028, 4.752985, 1.58788], [6.338057, 3.16908, 3.172278], [7.923542, 4.75347, 4.756668], [6.338057, 3.169808, 6.342153], [7.923542, 4.75347, 7.927638], [6.338057, 3.16908, 9.512028], [7.924028, 4.752985, 11.096426], [6.338057, 6.338955, 0.004553], [7.924028, 7.924926, 1.58788], [6.338057, 6.338955, 3.173006], [7.923542, 7.92444, 4.756668], [6.338057, 6.338955, 6.342153], [7.923542, 7.92444, 7.927638], [6.338057, 6.338955, 9.5113], [7.924028, 7.924926, 11.096426], [6.338057, 9.509412, 0.004553], [7.92572, 11.0936, 1.587509], [6.338057, 9.50883, 3.172278], [7.924028, 11.093228, 4.756182], [6.338057, 9.508102, 6.342153], [7.924028, 11.093228, 7.928123], [6.338057, 9.50883, 9.512028], [7.92572, 11.0936, 11.096797], [9.530523, 0.001355, 0.004553], [11.102261, 1.574752, 1.577949], [9.513174, 0.001355, 3.167036], [11.092701, 1.584311, 4.75449], [9.508514, 0.001355, 6.342153], [11.092701, 1.584311, 7.929816], [9.513174, 0.001355, 9.517269], [11.102261, 1.574752, 11.106357], [9.513174, 3.163839, 0.004553], [11.092701, 4.751293, 1.587509], [9.508787, 3.168226, 3.171423], [11.09233, 4.752985, 4.756182], [9.507932, 3.16908, 6.342153], [11.09233, 4.752985, 7.928123], [9.508787, 3.168226, 9.512882], [11.092701, 4.751293, 11.096797], [9.508514, 6.338955, 0.004553], [11.092701, 7.926618, 1.587509], [9.507932, 6.338955, 3.172278], [11.09233, 7.924926, 4.756182], [9.507204, 6.338955, 6.342153], [11.09233, 7.924926, 7.928123], [9.507932, 6.338955, 9.512028], [11.092701, 7.926618, 11.096797], [9.513174, 9.514072, 0.004553], [11.102261, 11.103159, 1.577949], [9.508787, 9.509685, 3.171423], [11.092701, 11.0936, 4.75449], [9.507932, 9.50883, 6.342153], [11.092701, 11.0936, 7.929816], [9.508787, 9.509685, 9.512882], [11.102261, 11.103159, 11.106357]]}, "relaxed_by_dft_angstrom": {"symbols": ["Mn", "W", "W", "W", "W", "W", "W", "W", "W", "W", "W", "W", "W", "W", "W", "W", "W", "W", "W", "W", "W", "W", "W", "W", "W", "W", "W", "W", "W", "W", "W", "W", "W", "W", "W", "W", "W", "W", "W", "W", "W", "W", "W", "W", "W", "W", "W", "W", "W", "W", "W", "W", "W", "W", "W", "W", "W", "W", "W", "W", "W", "W", "W", "W", "W", "W", "W", "W", "W", "W", "W", "W", "W", "W", "W", "W", "W", "W", "W", "W", "W", "W", "W", "W", "W", "W", "W", "W", "W", "W", "W", "W", "W", "W", "W", "W", "W", "W", "W", "W", "W", "W", "W", "W", "W", "W", "W", "W", "W", "W", "W", "W", "W", "W", "W", "W", "W", "W", "W", "W", "W", "W", "W", "W", "W", "W", "W", "W"], "cell": [[12.6752, 0.0, 0.0], [0.0, 12.6752, 0.0], [0.0, 0.0, 12.6752]], "positions": [[0.000457, 0.001355, 0.004553], [1.586259, 1.587157, 1.590355], [0.000457, 0.001355, 3.148007], [1.58384, 1.584738, 4.758512], [0.000457, 0.001355, 6.342153], [1.58384, 1.584738, 7.925794], [0.000457, 0.001355, 9.536299], [1.586259, 1.587157, 11.093951], [0.000457, 3.144809, 0.004553], [1.58384, 4.755314, 1.587935], [0.000457, 3.168442, 3.171639], [1.584098, 4.753648, 4.756846], [0.000457, 3.168999, 6.342153], [1.584098, 4.753648, 7.92746], [0.000457, 3.168442, 9.512666], [1.58384, 4.755314, 11.096371], [0.000457, 6.338955, 0.004553], [1.58384, 7.922596, 1.587935], [0.000457, 6.338955, 3.172196], [1.584098, 7.924262, 4.756846], [0.000457, 6.338955, 6.342153], [1.584098, 7.924262, 7.92746], [0.000457, 6.338955, 9.512109], [1.58384, 7.922596, 11.096371], [0.000457, 9.533101, 0.004553], [1.586259, 11.090753, 1.590355], [0.000457, 9.509469, 3.171639], [1.58384, 11.093173, 4.758512], [0.000457, 9.508912, 6.342153], [1.58384, 11.093173, 7.925794], [0.000457, 9.509469, 9.512666], [1.586259, 11.090753, 11.093951], [3.143911, 0.001355, 0.004553], [4.754416, 1.584738, 1.587935], [3.167544, 0.001355, 3.171639], [4.75275, 1.584996, 4.756846], [3.168101, 0.001355, 6.342153], [4.75275, 1.584996, 7.92746], [3.167544, 0.001355, 9.512666], [4.754416, 1.584738, 11.096371], [3.167544, 3.168442, 0.004553], [4.75275, 4.753648, 1.588194], [3.168327, 3.169225, 3.172423], [4.752877, 4.753775, 4.756973], [3.16831, 3.169208, 6.342153], [4.752877, 4.753775, 7.927333], [3.168327, 3.169225, 9.511883], [4.75275, 4.753648, 11.096112], [3.168101, 6.338955, 0.004553], [4.75275, 7.924262, 1.588194], [3.16831, 6.338955, 3.172406], [4.752877, 7.924135, 4.756973], [3.169697, 6.338955, 6.342153], [4.752877, 7.924135, 7.927333], [3.16831, 6.338955, 9.5119], [4.75275, 7.924262, 11.096112], [3.167544, 9.509469, 0.004553], [4.754416, 11.093173, 1.587935], [3.168327, 9.508685, 3.172423], [4.75275, 11.092914, 4.756846], [3.16831, 9.508703, 6.342153], [4.75275, 11.092914, 7.92746], [3.168327, 9.508685, 9.511883], [4.754416, 11.093173, 11.096371], [6.338057, 0.001355, 0.004553], [7.921698, 1.584738, 1.587935], [6.338057, 0.001355, 3.172196], [7.923364, 1.584996, 4.756846], [6.338057, 0.001355, 6.342153], [7.923364, 1.584996, 7.92746], [6.338057, 0.001355, 9.512109], [7.921698, 1.584738, 11.096371], [6.338057, 3.168999, 0.004553], [7.923364, 4.753648, 1.588194], [6.338057, 3.169208, 3.172406], [7.923237, 4.753775, 4.756973], [6.338057, 3.170596, 6.342153], [7.923237, 4.753775, 7.927333], [6.338057, 3.169208, 9.5119], [7.923364, 4.753648, 11.096112], [6.338057, 6.338955, 0.004553], [7.923364, 7.924262, 1.588194], [6.338057, 6.338955, 3.173793], [7.923237, 7.924135, 4.756973], [6.338057, 6.338955, 6.342153], [7.923237, 7.924135, 7.927333], [6.338057, 6.338955, 9.510513], [7.923364, 7.924262, 11.096112], [6.338057, 9.508912, 0.004553], [7.921698, 11.093173, 1.587935], [6.338057, 9.508703, 3.172406], [7.923364, 11.092914, 4.756846], [6.338057, 9.507315, 6.342153], [7.923364, 11.092914, 7.92746], [6.338057, 9.508703, 9.5119], [7.921698, 11.093173, 11.096371], [9.532203, 0.001355, 0.004553], [11.089855, 1.587157, 1.590355], [9.508571, 0.001355, 3.171639], [11.092275, 1.584738, 4.758512], [9.508014, 0.001355, 6.342153], [11.092275, 1.584738, 7.925794], [9.508571, 0.001355, 9.512666], [11.089855, 1.587157, 11.093951], [9.508571, 3.168442, 0.004553], [11.092275, 4.755314, 1.587935], [9.507787, 3.169225, 3.172423], [11.092016, 4.753648, 4.756846], [9.507804, 3.169208, 6.342153], [11.092016, 4.753648, 7.92746], [9.507787, 3.169225, 9.511883], [11.092275, 4.755314, 11.096371], [9.508014, 6.338955, 0.004553], [11.092275, 7.922596, 1.587935], [9.507804, 6.338955, 3.172406], [11.092016, 7.924262, 4.756846], [9.506417, 6.338955, 6.342153], [11.092016, 7.924262, 7.92746], [9.507804, 6.338955, 9.5119], [11.092275, 7.922596, 11.096371], [9.508571, 9.509469, 0.004553], [11.089855, 11.090753, 1.590355], [9.507787, 9.508685, 3.172423], [11.092275, 11.093173, 4.758512], [9.507804, 9.508703, 6.342153], [11.092275, 11.093173, 7.925794], [9.507787, 9.508685, 9.511883], [11.089855, 11.090753, 11.093951]]}}, {"cell": "clean Σ3(111) tilt boundary", "k_mesh": [5, 5, 2], "energy_eV": -998118.0298213629, "stress_GPa": [[3.2011, 0.0045, -0.0], [0.0045, 3.2063, 0.0], [-0.0, 0.0, 0.6049]], "total_site_moment_bohr_magnetons": 0.0, "start_made_by": "relaxation in the learned potential PET-OMat", "start_angstrom": {"symbols": ["W", "W", "W", "W", "W", "W", "W", "W", "W", "W", "W", "W", "W", "W", "W", "W", "W", "W", "W", "W", "W", "W", "W", "W", "W", "W", "W", "W", "W", "W", "W", "W", "W", "W", "W", "W", "W", "W", "W", "W", "W", "W", "W", "W", "W", "W", "W", "W", "W", "W", "W", "W", "W", "W", "W", "W", "W", "W", "W", "W", "W", "W", "W", "W", "W", "W", "W", "W", "W", "W", "W", "W", "W", "W", "W", "W", "W", "W", "W", "W", "W", "W", "W", "W", "W", "W", "W", "W", "W", "W", "W", "W", "W", "W", "W", "W"], "cell": [[8.96272, -0.0, -0.0], [4.48136, 7.761943, -0.0], [-2.24068, 1.293657, 22.683283]], "positions": [[3.373783, 1.951391, 17.48035], [5.614534, 3.245007, 18.725477], [7.855053, 4.538757, 19.48855], [3.374066, 1.951228, 20.377689], [5.614447, 3.245057, 21.345914], [7.854928, 4.538829, 22.229298], [1.132801, 0.657908, 0.478503], [3.373283, 1.95168, 1.361887], [5.613664, 3.245509, 2.330112], [1.132676, 0.65798, 3.219251], [3.373195, 1.95173, 3.982324], [5.613946, 3.245346, 5.227451], [5.614208, 3.245195, 16.236951], [3.373164, 4.539063, 15.473301], [3.37325, 1.951699, 14.583852], [5.613972, 3.245331, 13.614098], [3.37338, 4.538938, 12.741907], [3.373524, 1.95154, 11.819066], [5.614205, 3.245197, 10.888735], [1.132989, 0.657799, 9.965894], [3.373757, 1.951406, 9.093703], [5.614479, 3.245039, 8.123949], [1.133206, 0.657674, 7.2345], [3.373521, 1.951542, 6.47085], [5.614463, 5.832362, 17.48035], [7.855214, 7.125979, 18.725477], [10.095733, 8.419729, 19.48855], [5.614745, 5.832199, 20.377689], [7.855127, 7.126029, 21.345914], [10.095608, 8.419801, 22.229298], [3.373481, 4.538879, 0.478503], [5.613963, 5.832651, 1.361887], [7.854344, 7.126481, 2.330112], [3.373356, 4.538952, 3.219251], [5.613875, 5.832702, 3.982324], [7.854626, 7.126318, 5.227451], [7.854888, 7.126167, 16.236951], [5.613844, 8.420034, 15.473301], [5.61393, 5.83267, 14.583852], [7.854652, 7.126303, 13.614098], [5.61406, 8.419909, 12.741907], [5.614204, 5.832512, 11.819066], [7.854885, 7.126169, 10.888735], [3.373669, 4.538771, 9.965894], [5.614437, 5.832377, 9.093703], [7.855159, 7.12601, 8.123949], [3.373886, 4.538646, 7.2345], [5.614201, 5.832514, 6.47085], [-1.107577, 1.951391, 17.48035], [1.133174, 3.245007, 18.725477], [3.373693, 4.538757, 19.48855], [-1.107294, 1.951228, 20.377689], [1.133087, 3.245057, 21.345914], [3.373568, 4.538829, 22.229298], [5.614161, 0.657908, 0.478503], [7.854642, 1.95168, 1.361887], [10.095024, 3.245509, 2.330112], [5.614036, 0.65798, 3.219251], [7.854555, 1.95173, 3.982324], [10.095306, 3.245346, 5.227451], [1.132848, 3.245195, 16.236951], [7.854524, 4.539063, 15.473301], [7.85461, 1.951699, 14.583852], [1.132612, 3.245331, 13.614098], [7.85474, 4.538938, 12.741907], [7.854884, 1.95154, 11.819066], [1.132845, 3.245197, 10.888735], [5.614349, 0.657799, 9.965894], [7.855117, 1.951406, 9.093703], [1.133119, 3.245039, 8.123949], [5.614566, 0.657674, 7.2345], [7.854881, 1.951542, 6.47085], [1.133103, 5.832362, 17.48035], [3.373854, 7.125979, 18.725477], [5.614373, 8.419729, 19.48855], [1.133386, 5.832199, 20.377689], [3.373767, 7.126029, 21.345914], [5.614248, 8.419801, 22.229298], [7.854841, 4.538879, 0.478503], [10.095322, 5.832651, 1.361887], [12.335704, 7.126481, 2.330112], [7.854716, 4.538952, 3.219251], [10.095235, 5.832702, 3.982324], [12.335986, 7.126318, 5.227451], [3.373528, 7.126167, 16.236951], [10.095204, 8.420034, 15.473301], [10.09529, 5.83267, 14.583852], [3.373292, 7.126303, 13.614098], [10.09542, 8.419909, 12.741907], [10.095564, 5.832512, 11.819066], [3.373525, 7.126169, 10.888735], [7.855029, 4.538771, 9.965894], [10.095797, 5.832377, 9.093703], [3.373799, 7.12601, 8.123949], [7.855245, 4.538646, 7.2345], [10.095561, 5.832514, 6.47085]]}, "relaxed_by_dft_angstrom": {"symbols": ["W", "W", "W", "W", "W", "W", "W", "W", "W", "W", "W", "W", "W", "W", "W", "W", "W", "W", "W", "W", "W", "W", "W", "W", "W", "W", "W", "W", "W", "W", "W", "W", "W", "W", "W", "W", "W", "W", "W", "W", "W", "W", "W", "W", "W", "W", "W", "W", "W", "W", "W", "W", "W", "W", "W", "W", "W", "W", "W", "W", "W", "W", "W", "W", "W", "W", "W", "W", "W", "W", "W", "W", "W", "W", "W", "W", "W", "W", "W", "W", "W", "W", "W", "W", "W", "W", "W", "W", "W", "W", "W", "W", "W", "W", "W", "W"], "cell": [[8.96272, 0.0, 0.0], [4.48136, 7.761943, 0.0], [-2.24068, 1.293657, 22.683283]], "positions": [[3.37345, 1.951583, 17.48807], [5.614173, 3.245215, 18.728719], [7.8549, 4.538845, 19.471028], [3.373553, 1.951524, 20.388191], [5.614162, 3.245222, 21.335154], [7.854886, 4.538853, 22.244527], [1.132843, 0.657884, 0.463274], [3.373567, 1.951516, 1.372647], [5.614177, 3.245213, 2.31961], [1.132829, 0.657892, 3.236773], [3.373556, 1.951522, 3.979082], [5.61428, 3.245154, 5.219731], [5.614155, 3.245226, 16.237531], [3.373458, 4.538893, 15.479676], [3.373469, 1.951572, 14.577424], [5.614112, 3.245251, 13.626086], [3.373487, 4.538876, 12.730171], [3.373558, 1.951521, 11.828872], [5.614171, 3.245217, 10.878929], [1.132883, 0.657861, 9.97763], [3.373617, 1.951486, 9.081715], [5.614261, 3.245165, 8.130377], [1.132911, 0.657844, 7.228125], [3.373575, 1.951511, 6.47027], [5.61413, 5.832555, 17.48807], [7.854853, 7.126187, 18.728719], [10.09558, 8.419817, 19.471028], [5.614233, 5.832495, 20.388191], [7.854842, 7.126193, 21.335154], [10.095566, 8.419825, 22.244527], [3.373523, 4.538855, 0.463274], [5.614247, 5.832487, 1.372647], [7.854857, 7.126185, 2.31961], [3.373509, 4.538863, 3.236773], [5.614236, 5.832494, 3.979082], [7.85496, 7.126125, 5.219731], [7.854835, 7.126198, 16.237531], [5.614138, 8.419864, 15.479676], [5.614149, 5.832544, 14.577424], [7.854792, 7.126222, 13.626086], [5.614167, 8.419848, 12.730171], [5.614238, 5.832492, 11.828872], [7.854851, 7.126188, 10.878929], [3.373563, 4.538832, 9.97763], [5.614297, 5.832458, 9.081715], [7.854941, 7.126136, 8.130377], [3.373591, 4.538816, 7.228125], [5.614255, 5.832483, 6.47027], [-1.10791, 1.951583, 17.48807], [1.132813, 3.245215, 18.728719], [3.37354, 4.538845, 19.471028], [-1.107807, 1.951524, 20.388191], [1.132802, 3.245222, 21.335154], [3.373526, 4.538853, 22.244527], [5.614203, 0.657884, 0.463274], [7.854927, 1.951516, 1.372647], [10.095537, 3.245213, 2.31961], [5.614189, 0.657892, 3.236773], [7.854916, 1.951522, 3.979082], [10.09564, 3.245154, 5.219731], [1.132795, 3.245226, 16.237531], [7.854818, 4.538893, 15.479676], [7.854829, 1.951572, 14.577424], [1.132752, 3.245251, 13.626086], [7.854847, 4.538876, 12.730171], [7.854918, 1.951521, 11.828872], [1.132811, 3.245217, 10.878929], [5.614243, 0.657861, 9.97763], [7.854977, 1.951486, 9.081715], [1.132901, 3.245165, 8.130377], [5.614271, 0.657844, 7.228125], [7.854935, 1.951511, 6.47027], [1.13277, 5.832555, 17.48807], [3.373493, 7.126187, 18.728719], [5.61422, 8.419817, 19.471028], [1.132873, 5.832495, 20.388191], [3.373482, 7.126193, 21.335154], [5.614206, 8.419825, 22.244527], [7.854883, 4.538855, 0.463274], [10.095607, 5.832487, 1.372647], [12.336217, 7.126185, 2.31961], [7.854869, 4.538863, 3.236773], [10.095596, 5.832494, 3.979082], [12.33632, 7.126125, 5.219731], [3.373475, 7.126198, 16.237531], [10.095498, 8.419864, 15.479676], [10.095509, 5.832544, 14.577424], [3.373432, 7.126222, 13.626086], [10.095527, 8.419848, 12.730171], [10.095598, 5.832492, 11.828872], [3.373491, 7.126188, 10.878929], [7.854923, 4.538832, 9.97763], [10.095657, 5.832458, 9.081715], [3.373581, 7.126136, 8.130377], [7.854951, 4.538816, 7.228125], [10.095615, 5.832483, 6.47027]]}}, {"cell": "Σ3(111) tilt boundary with one Mn", "site": "interstitial, 11 neighbours at 2.25–2.89 Å and the next at 3.95, +1.2 µB", "energy_from_the_grain_eV": -0.846, "dft_version": "0.2.0", "k_mesh": [5, 5, 2], "energy_eV": -1002022.219033338, "stress_GPa": [[2.2495, 0.005, -0.007], [0.005, 2.2553, 0.004], [-0.007, 0.004, -2.1209]], "total_site_moment_bohr_magnetons": 0.99, "start_made_by": "relaxation in the learned potential PET-OMat", "start_angstrom": {"symbols": ["W", "W", "W", "W", "W", "W", "W", "W", "W", "W", "W", "W", "W", "W", "W", "W", "W", "W", "W", "W", "W", "W", "W", "W", "W", "W", "W", "W", "W", "W", "W", "W", "W", "W", "W", "W", "W", "W", "W", "W", "W", "W", "W", "W", "W", "W", "W", "W", "W", "W", "W", "W", "W", "W", "W", "W", "W", "W", "W", "W", "W", "W", "W", "W", "W", "W", "W", "W", "W", "W", "W", "W", "W", "W", "W", "W", "W", "W", "W", "W", "W", "W", "W", "W", "W", "W", "W", "W", "W", "W", "W", "W", "W", "W", "W", "W", "Mn"], "cell": [[8.96272, 0.0, 0.0], [4.48136, 7.761943, 0.0], [-2.24068, 1.293657, 22.683283]], "positions": [[3.3822, 1.938552, 17.507024], [5.61804, 3.233151, 18.755766], [7.859004, 4.527761, 19.493848], [3.397715, 1.951914, 20.465151], [5.617191, 3.233643, 21.374176], [7.86036, 4.528324, 22.287531], [1.129594, 0.649929, 0.517852], [3.376802, 1.948928, 1.417104], [5.617569, 3.233423, 2.35888], [1.13398, 0.647397, 3.278166], [3.377004, 1.942162, 4.008485], [5.619799, 3.232136, 5.242761], [5.621136, 3.231364, 16.250248], [3.379806, 4.525397, 15.495577], [3.401237, 1.949348, 14.542567], [5.621319, 3.231259, 13.626948], [3.378754, 4.526005, 12.726195], [3.388049, 1.941277, 11.815801], [5.621727, 3.231023, 10.877855], [1.140312, 0.64374, 9.964325], [3.382371, 1.938241, 9.084792], [5.621492, 3.23116, 8.137581], [1.139236, 0.644361, 7.230992], [3.381114, 1.938219, 6.488741], [5.621276, 5.816746, 17.507024], [7.846117, 7.1214, 18.765494], [10.098717, 8.407058, 19.493848], [5.617463, 5.796629, 20.465151], [7.867034, 7.109323, 21.385909], [10.098907, 8.405602, 22.287531], [3.376956, 4.527042, 0.499858], [5.609591, 5.816234, 1.417104], [7.858382, 7.114319, 2.37899], [3.376718, 4.527179, 3.272766], [5.615552, 5.819441, 4.008485], [7.860955, 7.112833, 5.247083], [7.850977, 7.118594, 16.241038], [5.620749, 8.406216, 15.257673], [5.621445, 5.794862, 14.542567], [7.870135, 7.107533, 13.614568], [5.621497, 8.405785, 12.637399], [5.621841, 5.810318, 11.815801], [7.868974, 7.108203, 10.871067], [3.380634, 4.524919, 9.978512], [5.621631, 5.816753, 9.084792], [7.862319, 7.112046, 8.136404], [3.380307, 4.525107, 7.237447], [5.621022, 5.817853, 6.488741], [-1.103941, 1.93946, 17.508262], [1.136772, 3.219374, 18.765325], [3.375911, 4.527645, 19.493276], [-1.12532, 1.951805, 20.4651], [1.136137, 3.243779, 21.385525], [3.374827, 4.52827, 22.287519], [5.624023, 0.649861, 0.517954], [7.858173, 1.939811, 1.411525], [10.099033, 3.233602, 2.358837], [5.619593, 0.64738, 3.278313], [7.858639, 1.939541, 4.007579], [10.101338, 3.232577, 5.242376], [1.139976, 3.219729, 16.240491], [7.862404, 4.525261, 15.495277], [7.841813, 1.949255, 14.542027], [1.140247, 3.240368, 13.614238], [7.864666, 4.526038, 12.726151], [7.85546, 1.941377, 11.815601], [1.140477, 3.238672, 10.87093], [5.621803, 0.64326, 9.978661], [7.860792, 1.938297, 9.084584], [1.140189, 3.23133, 8.135646], [5.621426, 0.644314, 7.237729], [7.860504, 1.938465, 6.488186], [1.138443, 5.819449, 17.506766], [3.389338, 7.120932, 18.765325], [5.617279, 8.408219, 19.742968], [1.136318, 5.820675, 20.411884], [3.367886, 7.10928, 21.385525], [5.617271, 8.408224, 22.38356], [7.858227, 4.519616, 0.517954], [10.106604, 5.816307, 1.417499], [12.339507, 7.114216, 2.358837], [7.858161, 4.524692, 3.278313], [10.101398, 5.819313, 4.010045], [12.341547, 7.112733, 5.242376], [3.390632, 7.11798, 16.240491], [10.102583, 8.405364, 15.495277], [10.102783, 5.818513, 14.592427], [3.372895, 7.107426, 13.614238], [10.103041, 8.403017, 12.726151], [10.103123, 5.818316, 11.831088], [3.374478, 7.108075, 10.87093], [7.862834, 4.524838, 9.978661], [10.102887, 5.818453, 9.088914], [3.380693, 7.111996, 8.135646], [7.861731, 4.524638, 7.237729], [10.101957, 5.81899, 6.491258], [5.619698, 8.406823, 17.506078]]}, "relaxed_by_dft_angstrom": {"symbols": ["W", "W", "W", "W", "W", "W", "W", "W", "W", "W", "W", "W", "W", "W", "W", "W", "W", "W", "W", "W", "W", "W", "W", "W", "W", "W", "W", "W", "W", "W", "W", "W", "W", "W", "W", "W", "W", "W", "W", "W", "W", "W", "W", "W", "W", "W", "W", "W", "W", "W", "W", "W", "W", "W", "W", "W", "W", "W", "W", "W", "W", "W", "W", "W", "W", "W", "W", "W", "W", "W", "W", "W", "W", "W", "W", "W", "W", "W", "W", "W", "W", "W", "W", "W", "W", "W", "W", "W", "W", "W", "W", "W", "W", "W", "W", "W", "Mn"], "cell": [[8.96272, 0.0, 0.0], [4.48136, 7.761943, 0.0], [-2.24068, 1.293657, 22.683283]], "positions": [[3.357, 1.925883, 17.507595], [5.618723, 3.232757, 18.763917], [7.860551, 4.526951, 19.500532], [3.398377, 1.950935, 20.469965], [5.618714, 3.232763, 21.379641], [7.859573, 4.526929, 22.292235], [1.132301, 0.648366, 0.524759], [3.377847, 1.945242, 1.420183], [5.618774, 3.232728, 2.367235], [1.135801, 0.646345, 3.283804], [3.376862, 1.943416, 4.015679], [5.619867, 3.232097, 5.242945], [5.620658, 3.23164, 16.248243], [3.378878, 4.525932, 15.49119], [3.398714, 1.948857, 14.536539], [5.620509, 3.231727, 13.622447], [3.379599, 4.525516, 12.722391], [3.386764, 1.941816, 11.809672], [5.620922, 3.231488, 10.873975], [1.138877, 0.644569, 9.959971], [3.379625, 1.937646, 9.083181], [5.620498, 3.231733, 8.131642], [1.138976, 0.644512, 7.220722], [3.382136, 1.937414, 6.489917], [5.619648, 5.844904, 17.507595], [7.859571, 7.113632, 18.769742], [10.100192, 8.406124, 19.500532], [5.618641, 5.796545, 20.469965], [7.870572, 7.107281, 21.394748], [10.099723, 8.406982, 22.292235], [3.377838, 4.526533, 0.52103], [5.613306, 5.81717, 1.420183], [7.858975, 7.113976, 2.385924], [3.377778, 4.526567, 3.278883], [5.614395, 5.818937, 4.015679], [7.861257, 7.112659, 5.250311], [7.868228, 7.108634, 16.236034], [5.620665, 8.406265, 15.257077], [5.620609, 5.797292, 14.536539], [7.870618, 7.107254, 13.606198], [5.6206, 8.406302, 12.653279], [5.620731, 5.811161, 11.809672], [7.867396, 7.109114, 10.87065], [3.38015, 4.525198, 9.970748], [5.620774, 5.819429, 9.083181], [7.862243, 7.112089, 8.130059], [3.380203, 4.525167, 7.22741], [5.622229, 5.817371, 6.489917], [-1.080275, 1.925797, 17.507439], [1.137651, 3.232675, 18.769477], [3.377054, 4.526986, 19.500939], [-1.123933, 1.951003, 20.469782], [1.137041, 3.24596, 21.394523], [3.377273, 4.526859, 22.292246], [5.623128, 0.648408, 0.52497], [7.858999, 1.939334, 1.415108], [10.098914, 3.232787, 2.366618], [5.619409, 0.646489, 3.28467], [7.859481, 1.939055, 4.008473], [10.100538, 3.233048, 5.24401], [1.139045, 3.24, 16.235453], [7.862239, 4.52599, 15.490916], [7.84261, 1.948796, 14.536315], [1.139364, 3.24239, 13.606115], [7.861857, 4.525451, 12.722781], [7.854812, 1.941751, 11.809848], [1.139379, 3.238325, 10.869853], [5.621344, 0.644524, 9.971488], [7.862081, 1.937554, 9.080775], [1.139929, 3.232481, 8.127102], [5.621232, 0.644457, 7.229792], [7.85957, 1.939004, 6.485221], [1.138206, 5.819585, 17.504223], [3.378258, 7.11352, 18.769477], [5.618708, 8.407395, 19.748491], [1.137186, 5.820174, 20.438154], [3.366448, 7.107407, 21.394523], [5.61852, 8.407503, 22.366786], [7.859038, 4.521118, 0.52497], [10.10487, 5.817308, 1.420062], [12.340153, 7.114726, 2.366618], [7.858841, 4.525298, 3.28467], [10.103586, 5.818049, 4.014952], [12.340739, 7.113189, 5.24401], [3.372611, 7.108651, 16.235453], [10.101869, 8.405142, 15.490916], [10.10202, 5.818954, 14.562821], [3.370701, 7.107179, 13.606115], [10.102144, 8.405742, 12.722781], [10.102211, 5.818843, 11.815053], [3.374229, 7.1092, 10.869853], [7.861509, 4.524604, 9.971488], [10.102319, 5.818781, 9.083912], [3.379566, 7.111645, 8.127102], [7.861512, 4.524735, 7.229792], [10.100869, 5.819618, 6.489232], [5.619523, 8.406924, 17.503331]]}}, {"cell": "Σ3(111) tilt boundary with one Mn", "site": "in place of one W, 0.1 Å from site 1, with like sites only 2.49 Å apart, 11 neighbours at 2.41–2.97 Å and the next at 4.20, +1.7 µB", "energy_from_the_grain_eV": -0.744, "dft_version": "0.2.0", "k_mesh": [5, 5, 2], "energy_eV": -991624.8719266928, "stress_GPa": [[4.144, 0.0028, 0.0011], [0.0028, 4.1473, -0.0007], [0.0011, -0.0007, 2.3065]], "total_site_moment_bohr_magnetons": 1.32, "start_made_by": "relaxation in the learned potential PET-OMat", "start_angstrom": {"symbols": ["W", "W", "W", "W", "W", "W", "W", "W", "W", "W", "W", "W", "W", "W", "W", "W", "W", "W", "W", "W", "W", "W", "W", "W", "W", "W", "W", "W", "W", "W", "W", "W", "W", "W", "W", "W", "W", "W", "W", "W", "W", "W", "W", "W", "W", "W", "W", "Mn", "W", "W", "W", "W", "W", "W", "W", "W", "W", "W", "W", "W", "W", "W", "W", "W", "W", "W", "W", "W", "W", "W", "W", "W", "W", "W", "W", "W", "W", "W", "W", "W", "W", "W", "W", "W", "W", "W", "W", "W", "W", "W", "W", "W", "W", "W", "W", "W"], "cell": [[8.96272, 0.0, 0.0], [4.48136, 7.761943, 0.0], [-2.24068, 1.293657, 22.683283]], "positions": [[3.375029, 1.955112, 17.491657], [5.616337, 3.248786, 18.736938], [7.856376, 4.542434, 19.485942], [3.375274, 1.954973, 20.404337], [5.61529, 3.248596, 21.351072], [7.856541, 4.542338, 22.264689], [1.134566, 0.656618, 0.4899], [3.372455, 1.9566, 1.390121], [5.615931, 3.266414, 2.356657], [1.134247, 0.642986, 3.27851], [3.378692, 1.952998, 3.983853], [5.615385, 3.246574, 5.235554], [5.614129, 3.249764, 16.238349], [3.373502, 4.54356, 15.473569], [3.373474, 1.95601, 14.568255], [5.614423, 3.248872, 13.617015], [3.374132, 4.543144, 12.714486], [3.373084, 1.956237, 11.811904], [5.6147, 3.249355, 10.859286], [1.133328, 0.656383, 9.950463], [3.366126, 1.960252, 9.056621], [5.614504, 3.268447, 8.103755], [1.132772, 0.604904, 7.16914], [3.372273, 1.956704, 6.464336], [5.615362, 5.836286, 17.492933], [7.856689, 7.12919, 18.736938], [10.098058, 8.422827, 19.487032], [5.615054, 5.836462, 20.408908], [7.856331, 7.130191, 21.351072], [10.099707, 8.421876, 22.268187], [3.379327, 4.544659, 0.4899], [5.615685, 5.836099, 1.441173], [7.84122, 7.120727, 2.356657], [3.390974, 4.55175, 3.27851], [5.616373, 5.835702, 4.205307], [7.858129, 7.131121, 5.235554], [7.854739, 7.130613, 16.238349], [5.613965, 8.424156, 15.473569], [5.614291, 5.836904, 14.567832], [7.855659, 7.130805, 13.617015], [5.61464, 8.423818, 12.714486], [5.614746, 5.836641, 11.814795], [7.855378, 7.130323, 10.859286], [3.378912, 4.545848, 9.950463], [5.614508, 5.836778, 9.058838], [7.838747, 7.120947, 8.103755], [3.423214, 4.572068, 7.16914], [5.614149, 5.836985, 6.598817], [-1.106353, 1.954713, 17.492387], [1.134129, 3.248896, 18.736841], [3.374968, 4.543537, 19.487064], [-1.106067, 1.953892, 20.40882], [1.13463, 3.248608, 21.351078], [3.37521, 4.545015, 22.268215], [5.616012, 0.661281, 0.486818], [7.859103, 1.956552, 1.390181], [10.097259, 3.24866, 2.34179], [5.615734, 0.661442, 3.24314], [7.853195, 1.95313, 3.983904], [10.096759, 3.24895, 5.225248], [1.132799, 3.249665, 16.238165], [7.854818, 4.543334, 15.473416], [7.855606, 1.955901, 14.568382], [1.133133, 3.249473, 13.615986], [7.855176, 4.543128, 12.714466], [7.856489, 1.956256, 11.811924], [1.13332, 3.249365, 10.858481], [5.614658, 0.662063, 9.957522], [7.863408, 1.960399, 9.05642], [1.13352, 3.24925, 8.104195], [5.614105, 0.662381, 7.221408], [7.855952, 1.956615, 6.464503], [1.134684, 5.836304, 17.492387], [3.375237, 7.129622, 18.740141], [5.614716, 8.422896, 19.487064], [1.135539, 5.836467, 20.40882], [3.375081, 7.129711, 21.363629], [5.613558, 8.421948, 22.268215], [7.852516, 4.544663, 0.489993], [10.09718, 5.833015, 1.390181], [12.35366, 7.120556, 2.356894], [7.840521, 4.551588, 3.278489], [10.09719, 5.839843, 3.983904], [12.336043, 7.130727, 5.235843], [3.373693, 7.130513, 16.240478], [10.095807, 8.424127, 15.473663], [10.095995, 5.836368, 14.568382], [3.37326, 7.130763, 13.617526], [10.096101, 8.423958, 12.717234], [10.09613, 5.835426, 11.811924], [3.373955, 7.130362, 10.859414], [7.850621, 4.545757, 9.95038], [10.096, 5.827362, 9.05642], [3.390322, 7.120912, 8.103635], [7.804955, 4.572123, 7.168829], [10.09555, 5.835712, 6.464503]]}, "relaxed_by_dft_angstrom": {"symbols": ["W", "W", "W", "W", "W", "W", "W", "W", "W", "W", "W", "W", "W", "W", "W", "W", "W", "W", "W", "W", "W", "W", "W", "W", "W", "W", "W", "W", "W", "W", "W", "W", "W", "W", "W", "W", "W", "W", "W", "W", "W", "W", "W", "W", "W", "W", "W", "Mn", "W", "W", "W", "W", "W", "W", "W", "W", "W", "W", "W", "W", "W", "W", "W", "W", "W", "W", "W", "W", "W", "W", "W", "W", "W", "W", "W", "W", "W", "W", "W", "W", "W", "W", "W", "W", "W", "W", "W", "W", "W", "W", "W", "W", "W", "W", "W", "W"], "cell": [[8.96272, 0.0, 0.0], [4.48136, 7.761943, 0.0], [-2.24068, 1.293657, 22.683283]], "positions": [[3.374406, 1.955473, 17.492451], [5.615878, 3.248833, 18.739429], [7.85638, 4.542432, 19.489362], [3.375212, 1.955007, 20.40692], [5.615534, 3.248575, 21.354392], [7.856601, 4.542305, 22.268064], [1.134551, 0.655854, 0.490966], [3.374043, 1.955682, 1.396058], [5.615883, 3.263259, 2.358171], [1.134455, 0.643165, 3.282519], [3.377528, 1.95367, 3.989999], [5.615171, 3.251743, 5.22278], [5.614412, 3.248866, 16.240008], [3.374684, 4.543544, 15.474323], [3.372687, 1.956465, 14.566842], [5.614534, 3.24883, 13.615992], [3.373785, 4.543061, 12.714165], [3.373896, 1.955767, 11.811104], [5.614494, 3.245636, 10.859131], [1.133195, 0.656933, 9.952641], [3.367794, 1.95929, 9.05453], [5.61458, 3.270413, 8.095424], [1.133221, 0.618465, 7.157133], [3.373468, 1.956015, 6.463229], [5.614661, 5.83669, 17.491989], [7.856419, 7.129564, 18.739429], [10.097474, 8.423165, 19.492029], [5.615531, 5.836187, 20.410142], [7.85647, 7.129991, 21.354392], [10.100567, 8.421379, 22.271079], [3.379981, 4.545053, 0.490966], [5.615863, 5.835996, 1.444284], [7.843928, 7.122346, 2.358171], [3.390922, 4.551481, 3.282519], [5.615602, 5.836146, 4.189063], [7.853546, 7.128721, 5.22278], [7.855657, 7.130817, 16.240008], [5.61457, 8.423139, 15.474323], [5.61445, 5.836811, 14.566294], [7.85575, 7.130729, 13.615992], [5.614539, 8.424159, 12.714165], [5.614525, 5.836768, 11.815651], [7.858496, 7.132361, 10.859131], [3.378369, 4.545688, 9.952641], [5.614624, 5.836711, 9.065547], [7.837081, 7.119899, 8.095424], [3.411696, 4.5649, 7.157133], [5.614817, 5.8366, 6.602202], [-1.107062, 1.955136, 17.492876], [1.134229, 3.248839, 18.739234], [3.375157, 4.54282, 19.492093], [-1.10619, 1.954612, 20.409817], [1.13474, 3.248544, 21.354286], [3.375135, 4.546191, 22.271236], [5.61588, 0.661357, 0.490623], [7.857791, 1.955708, 1.396062], [10.097292, 3.248642, 2.340953], [5.615932, 0.661327, 3.251012], [7.854315, 1.953671, 3.989917], [10.096553, 3.249068, 5.227534], [1.133429, 3.249301, 16.240122], [7.854547, 4.543491, 15.474019], [7.856359, 1.956361, 14.566678], [1.133146, 3.249465, 13.616514], [7.855293, 4.54306, 12.714181], [7.855231, 1.955736, 11.81114], [1.133123, 3.249478, 10.856886], [5.614593, 0.6621, 9.949019], [7.861482, 1.959241, 9.054585], [1.133212, 3.249426, 8.112378], [5.614731, 0.66202, 7.205719], [7.855738, 1.956061, 6.463164], [1.133964, 5.836707, 17.492876], [3.375012, 7.129751, 18.741743], [5.615433, 8.423092, 19.492093], [1.134854, 5.836213, 20.409817], [3.375145, 7.129675, 21.364929], [5.612503, 8.421425, 22.271236], [7.851802, 4.545076, 0.491074], [10.097255, 5.834573, 1.396062], [12.350543, 7.122355, 2.358053], [7.840623, 4.55153, 3.282736], [10.09728, 5.838602, 3.989917], [12.339478, 7.128743, 5.222549], [3.373554, 7.130593, 16.241752], [10.095976, 8.42403, 15.47271], [10.095973, 5.835486, 14.566678], [3.373306, 7.130736, 13.616159], [10.095912, 8.424067, 12.71862], [10.095951, 5.836776, 11.81114], [3.370543, 7.132332, 10.859246], [7.850755, 4.54568, 9.952658], [10.096041, 5.82961, 9.054585], [3.392186, 7.119836, 8.095257], [7.817704, 4.564762, 7.157138], [10.095923, 5.836174, 6.463164]]}}, {"cell": "clean Σ5(310) tilt boundary", "k_mesh": [4, 3, 2], "energy_eV": -1122879.6833611936, "stress_GPa": [[5.3505, -0.0, -0.0], [-0.0, 3.3657, -0.0], [-0.0, -0.0, 0.2856]], "total_site_moment_bohr_magnetons": 0.0, "start_made_by": "relaxation in the learned potential PET-OMat", "start_angstrom": {"symbols": ["W", "W", "W", "W", "W", "W", "W", "W", "W", "W", "W", "W", "W", "W", "W", "W", "W", "W", "W", "W", "W", "W", "W", "W", "W", "W", "W", "W", "W", "W", "W", "W", "W", "W", "W", "W", "W", "W", "W", "W", "W", "W", "W", "W", "W", "W", "W", "W", "W", "W", "W", "W", "W", "W", "W", "W", "W", "W", "W", "W", "W", "W", "W", "W", "W", "W", "W", "W", "W", "W", "W", "W", "W", "W", "W", "W", "W", "W", "W", "W", "W", "W", "W", "W", "W", "W", "W", "W", "W", "W", "W", "W", "W", "W", "W", "W", "W", "W", "W", "W", "W", "W", "W", "W", "W", "W", "W", "W"], "cell": [[9.5064, 0.0, 0.0], [0.0, 10.020625, -0.0], [0.0, 0.0, 18.675206]], "positions": [[2.373036, 4.049415, 14.532093], [3.667235, 2.016267, 15.774028], [3.725442, 5.015273, 16.673245], [2.123932, 3.023642, 17.701114], [0.545757, 0.999343, 0.038928], [3.714557, 4.023416, 1.012449], [2.123932, 1.999118, 2.02547], [2.141042, 5.017799, 3.053339], [3.667235, 3.006492, 3.952556], [1.078836, 2.016267, 13.290159], [2.605029, 0.00496, 12.390942], [2.622139, 3.023642, 11.363073], [1.031514, 0.999343, 10.350052], [8.953514, 9.033728, 9.376531], [2.622139, 1.999118, 8.363511], [1.020629, 0.007487, 7.335642], [1.078836, 3.006492, 6.436425], [2.373036, 0.973344, 5.19449], [3.957436, 9.059728, 14.532093], [5.251635, 7.02658, 15.774028], [5.309842, 0.00496, 16.673245], [3.708332, 8.033954, 17.701114], [2.130157, 6.009656, 0.038928], [5.298957, 9.033728, 1.012449], [3.708332, 7.00943, 2.02547], [3.725442, 0.007487, 3.053339], [5.251635, 8.016805, 3.952556], [2.663236, 7.02658, 13.290159], [4.189429, 5.015273, 12.390942], [4.206539, 8.033954, 11.363073], [2.615914, 6.009656, 10.350052], [1.031514, 4.023416, 9.376531], [4.206539, 7.00943, 8.363511], [2.605029, 5.017799, 7.335642], [2.663236, 8.016805, 6.436425], [3.957436, 5.983657, 5.19449], [5.541836, 4.049415, 14.532093], [6.836035, 2.016267, 15.774028], [6.894242, 5.015273, 16.673245], [5.292732, 3.023642, 17.701114], [3.714557, 0.999343, 0.038928], [6.883357, 4.023416, 1.012449], [5.292732, 1.999118, 2.02547], [5.309842, 5.017799, 3.053339], [6.836035, 3.006492, 3.952556], [4.247636, 2.016267, 13.290159], [5.773829, 0.00496, 12.390942], [5.790939, 3.023642, 11.363073], [4.200314, 0.999343, 10.350052], [2.615914, 9.033728, 9.376531], [5.790939, 1.999118, 8.363511], [4.189429, 0.007487, 7.335642], [4.247636, 3.006492, 6.436425], [5.541836, 0.973344, 5.19449], [7.126236, 9.059728, 14.532093], [8.420435, 7.02658, 15.774028], [8.478642, 0.00496, 16.673245], [6.877132, 8.033954, 17.701114], [5.298957, 6.009656, 0.038928], [8.467757, 9.033728, 1.012449], [6.877132, 7.00943, 2.02547], [6.894242, 0.007487, 3.053339], [8.420435, 8.016805, 3.952556], [5.832036, 7.02658, 13.290159], [7.358229, 5.015273, 12.390942], [7.375339, 8.033954, 11.363073], [5.784714, 6.009656, 10.350052], [4.200314, 4.023416, 9.376531], [7.375339, 7.00943, 8.363511], [5.773829, 5.017799, 7.335642], [5.832036, 8.016805, 6.436425], [7.126236, 5.983657, 5.19449], [8.710636, 4.049415, 14.532093], [0.498435, 2.016267, 15.774028], [0.556642, 5.015273, 16.673245], [8.461532, 3.023642, 17.701114], [6.883357, 0.999343, 0.038928], [0.545757, 4.023416, 1.012449], [8.461532, 1.999118, 2.02547], [8.478642, 5.017799, 3.053339], [0.498435, 3.006492, 3.952556], [7.416436, 2.016267, 13.290159], [8.942629, 0.00496, 12.390942], [8.959739, 3.023642, 11.363073], [7.369114, 0.999343, 10.350052], [5.784714, 9.033728, 9.376531], [8.959739, 1.999118, 8.363511], [7.358229, 0.007487, 7.335642], [7.416436, 3.006492, 6.436425], [8.710636, 0.973344, 5.19449], [0.788636, 9.059728, 14.532093], [2.082835, 7.02658, 15.774028], [2.141042, 0.00496, 16.673245], [0.539532, 8.033954, 17.701114], [8.467757, 6.009656, 0.038928], [2.130157, 9.033728, 1.012449], [0.539532, 7.00943, 2.02547], [0.556642, 0.007487, 3.053339], [2.082835, 8.016805, 3.952556], [9.000836, 7.02658, 13.290159], [1.020629, 5.015273, 12.390942], [1.037739, 8.033954, 11.363073], [8.953514, 6.009656, 10.350052], [7.369114, 4.023416, 9.376531], [1.037739, 7.00943, 8.363511], [8.942629, 5.017799, 7.335642], [9.000836, 8.016805, 6.436425], [0.788636, 5.983657, 5.19449]]}, "relaxed_by_dft_angstrom": {"symbols": ["W", "W", "W", "W", "W", "W", "W", "W", "W", "W", "W", "W", "W", "W", "W", "W", "W", "W", "W", "W", "W", "W", "W", "W", "W", "W", "W", "W", "W", "W", "W", "W", "W", "W", "W", "W", "W", "W", "W", "W", "W", "W", "W", "W", "W", "W", "W", "W", "W", "W", "W", "W", "W", "W", "W", "W", "W", "W", "W", "W", "W", "W", "W", "W", "W", "W", "W", "W", "W", "W", "W", "W", "W", "W", "W", "W", "W", "W", "W", "W", "W", "W", "W", "W", "W", "W", "W", "W", "W", "W", "W", "W", "W", "W", "W", "W", "W", "W", "W", "W", "W", "W", "W", "W", "W", "W", "W", "W"], "cell": [[9.5064, 0.0, 0.0], [0.0, 10.020625, 0.0], [0.0, 0.0, 18.675206]], "positions": [[2.373036, 4.037517, 14.532093], [3.594431, 2.003115, 15.765223], [3.662428, 5.007804, 16.67887], [2.076861, 3.022158, 17.704202], [0.490946, 1.002311, 0.036377], [3.659746, 4.020448, 1.015001], [2.076861, 2.000601, 2.022382], [2.078028, 5.025268, 3.047714], [3.594431, 3.019645, 3.961361], [1.15164, 2.003115, 13.298964], [2.668043, -0.002508, 12.385317], [2.66921, 3.022158, 11.359985], [1.086325, 1.002311, 10.352604], [9.008325, 9.030761, 9.37398], [2.66921, 2.000601, 8.366599], [1.083643, 0.014955, 7.341267], [1.15164, 3.019645, 6.42762], [2.373036, 0.985242, 5.19449], [3.957436, 9.047829, 14.532093], [5.178831, 7.013427, 15.765223], [5.246828, -0.002508, 16.67887], [3.661261, 8.032471, 17.704202], [2.075346, 6.012623, 0.036377], [5.244146, 9.030761, 1.015001], [3.661261, 7.010914, 2.022382], [3.662428, 0.014955, 3.047714], [5.178831, 8.029957, 3.961361], [2.73604, 7.013427, 13.298964], [4.252443, 5.007804, 12.385317], [4.25361, 8.032471, 11.359985], [2.670725, 6.012623, 10.352604], [1.086325, 4.020448, 9.37398], [4.25361, 7.010914, 8.366599], [2.668043, 5.025268, 7.341267], [2.73604, 8.029957, 6.42762], [3.957436, 5.995555, 5.19449], [5.541836, 4.037517, 14.532093], [6.763231, 2.003115, 15.765223], [6.831228, 5.007804, 16.67887], [5.245661, 3.022158, 17.704202], [3.659746, 1.002311, 0.036377], [6.828546, 4.020448, 1.015001], [5.245661, 2.000601, 2.022382], [5.246828, 5.025268, 3.047714], [6.763231, 3.019645, 3.961361], [4.32044, 2.003115, 13.298964], [5.836843, -0.002508, 12.385317], [5.83801, 3.022158, 11.359985], [4.255125, 1.002311, 10.352604], [2.670725, 9.030761, 9.37398], [5.83801, 2.000601, 8.366599], [4.252443, 0.014955, 7.341267], [4.32044, 3.019645, 6.42762], [5.541836, 0.985242, 5.19449], [7.126236, 9.047829, 14.532093], [8.347631, 7.013427, 15.765223], [8.415628, -0.002508, 16.67887], [6.830061, 8.032471, 17.704202], [5.244146, 6.012623, 0.036377], [8.412946, 9.030761, 1.015001], [6.830061, 7.010914, 2.022382], [6.831228, 0.014955, 3.047714], [8.347631, 8.029957, 3.961361], [5.90484, 7.013427, 13.298964], [7.421243, 5.007804, 12.385317], [7.42241, 8.032471, 11.359985], [5.839525, 6.012623, 10.352604], [4.255125, 4.020448, 9.37398], [7.42241, 7.010914, 8.366599], [5.836843, 5.025268, 7.341267], [5.90484, 8.029957, 6.42762], [7.126236, 5.995555, 5.19449], [8.710636, 4.037517, 14.532093], [0.425631, 2.003115, 15.765223], [0.493628, 5.007804, 16.67887], [8.414461, 3.022158, 17.704202], [6.828546, 1.002311, 0.036377], [0.490946, 4.020448, 1.015001], [8.414461, 2.000601, 2.022382], [8.415628, 5.025268, 3.047714], [0.425631, 3.019645, 3.961361], [7.48924, 2.003115, 13.298964], [9.005643, -0.002508, 12.385317], [9.00681, 3.022158, 11.359985], [7.423925, 1.002311, 10.352604], [5.839525, 9.030761, 9.37398], [9.00681, 2.000601, 8.366599], [7.421243, 0.014955, 7.341267], [7.48924, 3.019645, 6.42762], [8.710636, 0.985242, 5.19449], [0.788636, 9.047829, 14.532093], [2.010031, 7.013427, 15.765223], [2.078028, -0.002508, 16.67887], [0.492461, 8.032471, 17.704202], [8.412946, 6.012623, 0.036377], [2.075346, 9.030761, 1.015001], [0.492461, 7.010914, 2.022382], [0.493628, 0.014955, 3.047714], [2.010031, 8.029957, 3.961361], [9.07364, 7.013427, 13.298964], [1.083643, 5.007804, 12.385317], [1.08481, 8.032471, 11.359985], [9.008325, 6.012623, 10.352604], [7.423925, 4.020448, 9.37398], [1.08481, 7.010914, 8.366599], [9.005643, 5.025268, 7.341267], [9.07364, 8.029957, 6.42762], [0.788636, 5.995555, 5.19449]]}}, {"cell": "Σ5(310) tilt boundary with one Mn", "site": "in place of one W, 0.1 Å from site 1, with like sites only 2.57 Å apart, 6 neighbours at 2.52–2.73 Å and the next at 3.05, +3.0 µB", "energy_from_the_grain_eV": -0.362, "dft_version": "0.2.0", "k_mesh": [4, 3, 2], "energy_eV": -1116386.170456887, "stress_GPa": [[5.7636, -0.0055, -0.1926], [-0.0055, 3.8311, -0.0372], [-0.1926, -0.0372, 0.9718]], "total_site_moment_bohr_magnetons": 2.74, "start_made_by": "relaxation in the learned potential PET-OMat", "start_angstrom": {"symbols": ["W", "W", "W", "W", "W", "W", "W", "W", "W", "W", "W", "W", "W", "W", "W", "W", "W", "W", "W", "W", "W", "W", "W", "W", "W", "W", "W", "W", "W", "W", "W", "W", "W", "W", "W", "W", "W", "W", "W", "W", "W", "W", "W", "W", "W", "W", "W", "W", "W", "W", "W", "W", "W", "W", "W", "W", "W", "W", "W", "W", "W", "W", "W", "W", "W", "W", "W", "W", "W", "W", "W", "W", "W", "W", "W", "W", "W", "W", "W", "W", "W", "W", "W", "W", "W", "W", "W", "W", "W", "W", "W", "Mn", "W", "W", "W", "W", "W", "W", "W", "W", "W", "W", "W", "W", "W", "W", "W", "W"], "cell": [[9.5064, 0.0, 0.0], [0.0, 10.020625, 0.0], [0.0, 0.0, 18.675206]], "positions": [[2.367193, 4.035325, 14.552557], [3.610721, 2.010137, 15.772711], [3.673734, 5.032426, 16.655647], [2.092707, 3.039813, 17.695928], [0.507324, 1.009224, 0.030378], [3.675405, 4.031022, 1.006438], [2.089443, 2.009462, 2.018542], [2.088468, 5.034175, 3.042422], [3.604078, 3.025989, 3.959943], [1.139999, 1.99627, 13.306032], [2.651244, -0.018661, 12.409846], [2.65509, 3.018039, 11.372042], [1.07433, 0.993324, 10.366652], [8.998313, 9.025432, 9.389402], [2.657414, 1.997037, 8.377077], [1.076748, 0.012004, 7.350522], [1.142753, 3.018667, 6.433196], [2.375444, 0.988827, 5.198224], [3.957074, 9.064056, 14.552597], [5.188915, 7.031147, 15.769002], [5.263153, 0.004663, 16.684687], [3.664444, 8.030101, 17.682235], [2.095067, 6.027046, 0.019033], [5.258989, 9.038377, 1.013577], [3.675204, 7.019992, 2.015306], [3.67165, 0.021511, 3.045996], [5.188183, 8.03465, 3.962631], [2.676955, 6.989556, 13.47097], [4.220121, 5.017461, 12.413514], [4.220062, 8.021223, 11.402393], [2.654175, 6.014416, 10.389208], [1.073128, 4.017059, 9.38395], [4.239141, 7.010374, 8.382194], [2.659122, 5.025141, 7.354612], [2.726592, 8.027931, 6.435745], [3.959107, 5.997988, 5.198178], [5.53894, 4.040549, 14.539491], [6.780249, 2.012005, 15.771441], [6.85663, 5.023712, 16.66859], [5.261486, 3.036399, 17.702136], [3.673144, 1.008258, 0.031866], [6.845986, 4.032151, 1.008044], [5.25847, 2.009523, 2.020619], [5.25725, 5.033539, 3.044848], [6.774164, 3.026113, 3.95961], [4.306299, 2.00153, 13.306476], [5.822265, -0.005099, 12.395224], [5.820731, 3.020848, 11.368799], [4.240154, 0.995303, 10.366051], [2.657577, 9.022883, 9.394883], [5.825576, 1.997831, 8.375525], [4.243269, 0.012542, 7.35096], [4.309496, 3.018881, 6.43435], [5.544031, 0.989933, 5.198781], [7.123291, 9.050684, 14.537242], [8.388957, 7.029167, 15.762648], [8.436396, 0.002664, 16.675666], [6.850842, 8.040784, 17.701391], [5.258895, 6.022825, 0.027454], [8.431036, 9.038294, 1.00937], [6.845388, 7.018532, 2.016739], [6.841091, 0.02095, 3.043656], [8.358037, 8.035601, 3.960889], [5.880524, 7.011586, 13.304222], [7.398005, 5.001861, 12.388813], [7.402409, 8.031173, 11.365118], [5.818663, 6.011072, 10.365844], [4.239933, 4.019218, 9.387058], [7.40895, 7.009308, 8.375565], [5.826554, 5.024292, 7.34869], [5.893558, 8.029004, 6.435959], [7.128694, 5.999982, 5.19729], [8.711606, 4.050533, 14.538616], [0.437785, 2.014343, 15.770054], [0.554917, 5.062603, 16.637969], [8.435311, 3.039019, 17.698478], [6.84542, 1.012145, 0.033109], [0.508355, 4.034004, 1.001353], [8.428383, 2.009838, 2.019194], [8.427201, 5.034289, 3.043], [0.436626, 3.026902, 3.958402], [7.477736, 1.999735, 13.303773], [8.998896, -0.012758, 12.409618], [8.993315, 3.015189, 11.367553], [7.410826, 0.997075, 10.361491], [5.821617, 9.025978, 9.388273], [8.996085, 1.997171, 8.374923], [7.412951, 0.012295, 7.347727], [7.478613, 3.018934, 6.43378], [8.71379, 0.990537, 5.19807], [0.807639, 8.975408, 14.558128], [2.082149, 7.034823, 15.855401], [2.093972, -0.011579, 16.662714], [0.531598, 8.033195, 17.675366], [8.438507, 6.023764, 0.021783], [2.089956, 9.036838, 1.004029], [0.507686, 7.020959, 2.012569], [0.503968, 0.021839, 3.044705], [2.019701, 8.0349, 3.960261], [9.032452, 7.000761, 13.286983], [1.06349, 5.004313, 12.399266], [1.075978, 8.018456, 11.388805], [8.992917, 6.007299, 10.359073], [7.409021, 4.018166, 9.381716], [1.073525, 7.008561, 8.378676], [8.997081, 5.023558, 7.346617], [9.064801, 8.028875, 6.43519], [0.791613, 5.999396, 5.196635]]}, "relaxed_by_dft_angstrom": {"symbols": ["W", "W", "W", "W", "W", "W", "W", "W", "W", "W", "W", "W", "W", "W", "W", "W", "W", "W", "W", "W", "W", "W", "W", "W", "W", "W", "W", "W", "W", "W", "W", "W", "W", "W", "W", "W", "W", "W", "W", "W", "W", "W", "W", "W", "W", "W", "W", "W", "W", "W", "W", "W", "W", "W", "W", "W", "W", "W", "W", "W", "W", "W", "W", "W", "W", "W", "W", "W", "W", "W", "W", "W", "W", "W", "W", "W", "W", "W", "W", "W", "W", "W", "W", "W", "W", "W", "W", "W", "W", "W", "W", "Mn", "W", "W", "W", "W", "W", "W", "W", "W", "W", "W", "W", "W", "W", "W", "W", "W"], "cell": [[9.5064, 0.0, 0.0], [0.0, 10.020625, 0.0], [0.0, 0.0, 18.675206]], "positions": [[2.360808, 4.047052, 14.561496], [3.596907, 2.004851, 15.769733], [3.675226, 5.00763, 16.679991], [2.079904, 3.025205, 17.698977], [0.497267, 1.00725, 0.034605], [3.664896, 4.024936, 1.015156], [2.079824, 2.004776, 2.022057], [2.081391, 5.030957, 3.038952], [3.594237, 3.022528, 3.964783], [1.151512, 2.009553, 13.30501], [2.659536, -0.001794, 12.399801], [2.667244, 3.024425, 11.369606], [1.083005, 1.001098, 10.361944], [9.006292, 9.030608, 9.385693], [2.667616, 2.00092, 8.375477], [1.08288, 0.015967, 7.349165], [1.151361, 3.020588, 6.433874], [2.373147, 0.987848, 5.199718], [3.953364, 9.060726, 14.538949], [5.168531, 7.023532, 15.77804], [5.253974, -0.00034, 16.685507], [3.673673, 8.039418, 17.716467], [2.083545, 6.026599, 0.008876], [5.249042, 9.03343, 1.017419], [3.66537, 7.011554, 2.026716], [3.664077, 0.01888, 3.048034], [5.177546, 8.031978, 3.965978], [2.703204, 7.006774, 13.363546], [4.235512, 5.018237, 12.411271], [4.236825, 8.027237, 11.391686], [2.665568, 6.014028, 10.371602], [1.083891, 4.021133, 9.381283], [4.251035, 7.013998, 8.37997], [2.666442, 5.026981, 7.35068], [2.736178, 8.0305, 6.43485], [3.958309, 5.996589, 5.198649], [5.536457, 4.03674, 14.541707], [6.767527, 2.004973, 15.771163], [6.844155, 5.01843, 16.673901], [5.252793, 3.028129, 17.704494], [3.662448, 1.008277, 0.034063], [6.836504, 4.026328, 1.012016], [5.249346, 2.004353, 2.024404], [5.25067, 5.027705, 3.050346], [6.767785, 3.022578, 3.960737], [4.319195, 2.008381, 13.307689], [5.834265, -0.001517, 12.393112], [5.833467, 3.025189, 11.36953], [4.250277, 1.001182, 10.362622], [2.667032, 9.029706, 9.387631], [5.83572, 2.00133, 8.374025], [4.251298, 0.016243, 7.349217], [4.318959, 3.022028, 6.433529], [5.543375, 0.991133, 5.199797], [7.12193, 9.054055, 14.537726], [8.372434, 7.022269, 15.772245], [8.424736, -0.001549, 16.681016], [6.841808, 8.034751, 17.703215], [5.250859, 6.015152, 0.036483], [8.418858, 9.035146, 1.016925], [6.835445, 7.013863, 2.021646], [6.835089, 0.018381, 3.05176], [8.351452, 8.030952, 3.9637], [5.90499, 7.014276, 13.311617], [7.412165, 5.006521, 12.393981], [7.413924, 8.033925, 11.368918], [5.831769, 6.015194, 10.365943], [4.251513, 4.02398, 9.385165], [7.419106, 7.012699, 8.373482], [5.833736, 5.027366, 7.349178], [5.904102, 8.031234, 6.43494], [7.125667, 5.997027, 5.197129], [8.711461, 4.042742, 14.543356], [0.428851, 1.995864, 15.768944], [0.525183, 5.029599, 16.661177], [8.423417, 3.031589, 17.699521], [6.835095, 1.005197, 0.036745], [0.49826, 4.02837, 1.010475], [8.419741, 2.005203, 2.021662], [8.420394, 5.028673, 3.048061], [0.429352, 3.022146, 3.963806], [7.488353, 2.005368, 13.305467], [9.005991, -0.003622, 12.402956], [9.003234, 3.02248, 11.367858], [7.418913, 1.001869, 10.358548], [5.834441, 9.030716, 9.384077], [9.004814, 2.001162, 8.373839], [7.420365, 0.016564, 7.347], [7.487174, 3.023022, 6.432806], [8.709397, 0.988869, 5.196117], [0.794295, 9.032969, 14.519485], [2.062498, 7.030706, 15.805746], [2.088289, -0.024484, 16.665285], [0.504088, 8.036963, 17.697619], [8.424335, 6.017841, 0.031044], [2.078784, 9.033955, 1.012728], [0.498358, 7.013992, 2.021705], [0.496991, 0.01828, 3.047399], [2.011315, 8.031497, 3.965944], [9.059556, 7.006991, 13.302907], [1.073548, 5.006885, 12.394355], [1.082584, 8.028104, 11.376377], [9.002771, 6.012307, 10.359584], [7.419897, 4.022634, 9.381501], [1.082831, 7.011152, 8.3751], [9.003518, 5.027337, 7.347305], [9.075347, 8.031467, 6.432377], [0.790484, 5.995978, 5.198504]]}}, {"cell": "Σ5(310) tilt boundary with one Mn", "site": "in place of one W, 0.1 Å from site 3, 13 neighbours at 2.67–3.19 Å and the next at 4.09, +3.1 µB", "energy_from_the_grain_eV": -0.088, "dft_version": "0.2.0", "k_mesh": [4, 3, 2], "energy_eV": -1116385.9003425217, "stress_GPa": [[5.789, -0.0581, -0.0772], [-0.0581, 3.7998, 0.0673], [-0.0772, 0.0673, 0.6894]], "total_site_moment_bohr_magnetons": 2.73, "start_made_by": "relaxation in the learned potential PET-OMat", "start_angstrom": {"symbols": ["W", "W", "W", "W", "W", "W", "W", "W", "W", "W", "W", "W", "W", "W", "W", "W", "W", "W", "W", "W", "W", "W", "W", "W", "W", "W", "W", "W", "W", "W", "W", "W", "W", "W", "W", "W", "W", "W", "W", "W", "W", "W", "W", "W", "W", "W", "W", "W", "W", "W", "W", "W", "W", "W", "W", "W", "W", "W", "W", "W", "W", "Mn", "W", "W", "W", "W", "W", "W", "W", "W", "W", "W", "W", "W", "W", "W", "W", "W", "W", "W", "W", "W", "W", "W", "W", "W", "W", "W", "W", "W", "W", "W", "W", "W", "W", "W", "W", "W", "W", "W", "W", "W", "W", "W", "W", "W", "W", "W"], "cell": [[9.5064, 0.0, 0.0], [0.0, 10.020625, 0.0], [0.0, 0.0, 18.675206]], "positions": [[2.373815, 4.042081, 14.542396], [3.592947, 2.009585, 15.773285], [3.660098, 5.01355, 16.690475], [2.074588, 3.02854, 17.717609], [0.483001, 1.007726, 0.048785], [3.657535, 4.027647, 1.027947], [2.071241, 2.005087, 2.030814], [2.076324, 5.03313, 3.059937], [3.596512, 3.013785, 3.960333], [1.155547, 2.003857, 13.306134], [2.671935, -0.001944, 12.390276], [2.67514, 3.020702, 11.363182], [1.092766, 1.00089, 10.35471], [9.014073, 9.02735, 9.375542], [2.680254, 1.999265, 8.363728], [1.087173, 0.0129, 7.342387], [1.163627, 3.02107, 6.425129], [2.383183, 0.984058, 5.200456], [3.958969, 9.051269, 14.540607], [5.17883, 7.020264, 15.776289], [5.244354, 0.002331, 16.691669], [3.659924, 8.037916, 17.718008], [2.071223, 6.020099, 0.054733], [5.253235, 9.045333, 1.037689], [3.65733, 7.021338, 2.039623], [3.672854, 0.023125, 3.047457], [5.195421, 8.076057, 3.958205], [2.73952, 7.013159, 13.307837], [4.256493, 5.00755, 12.389315], [4.258353, 8.030823, 11.366059], [2.67634, 6.009624, 10.355453], [1.094163, 4.017476, 9.374103], [4.255944, 7.005144, 8.373572], [2.681919, 5.020397, 7.337891], [2.739328, 8.030825, 6.433955], [3.963471, 6.015956, 5.195498], [5.542928, 4.041836, 14.541758], [6.762496, 2.009468, 15.774025], [6.829529, 5.013677, 16.691582], [5.244285, 3.028808, 17.716546], [3.66011, 1.007492, 0.046785], [6.825449, 4.023212, 1.03101], [5.248636, 1.997547, 2.032234], [5.250855, 5.02959, 3.066746], [6.759208, 2.981809, 3.962181], [4.324495, 2.003948, 13.306108], [5.840921, -0.002422, 12.390162], [5.843861, 3.020271, 11.362581], [4.261371, 0.999954, 10.355894], [2.676251, 9.028697, 9.37821], [5.848469, 1.995389, 8.362667], [4.260185, 0.012322, 7.343452], [4.348948, 2.997019, 6.412539], [5.575965, 0.895697, 5.158495], [7.127792, 9.051436, 14.541207], [8.347553, 7.020002, 15.776465], [8.412745, 0.002736, 16.69071], [6.828461, 8.040895, 17.71885], [5.241985, 6.020822, 0.053275], [8.402511, 9.041344, 1.030806], [6.822493, 7.029559, 2.032553], [6.813184, 0.035856, 2.972615], [8.271579, 8.118785, 3.963026], [5.908536, 7.012872, 13.307423], [7.425319, 5.007768, 12.389746], [7.427209, 8.030624, 11.365526], [5.845434, 6.009172, 10.355963], [4.262898, 4.015338, 9.372476], [7.428212, 7.007377, 8.369376], [5.846378, 5.019483, 7.338609], [5.898235, 8.025328, 6.431136], [7.127673, 6.017296, 5.195315], [8.711776, 4.042477, 14.542127], [0.424327, 2.010158, 15.773969], [0.492005, 5.014065, 16.691662], [8.412289, 3.027817, 17.718454], [6.825903, 1.006815, 0.050356], [0.485323, 4.028047, 1.030234], [8.396756, 1.988059, 2.037903], [8.409793, 5.038655, 3.069616], [0.41541, 3.016806, 3.963018], [7.493181, 2.003912, 13.30644], [9.009682, -0.002092, 12.389863], [9.012815, 3.02089, 11.363673], [7.430132, 0.999824, 10.354967], [5.845484, 9.026875, 9.376147], [9.01534, 1.998418, 8.365548], [7.425421, 0.007099, 7.3367], [7.502393, 3.015711, 6.424483], [8.716443, 0.985944, 5.210597], [0.790133, 9.050995, 14.541301], [2.01097, 7.020863, 15.778487], [2.07531, 0.002916, 16.691061], [0.488785, 8.038471, 17.719437], [8.409141, 6.020023, 0.053445], [2.072609, 9.036601, 1.026821], [0.473877, 7.028047, 2.047821], [0.47289, 0.026835, 3.051301], [1.995543, 8.047098, 3.969902], [9.077112, 7.01316, 13.307445], [1.087719, 5.008106, 12.389553], [1.089455, 8.031, 11.365183], [9.014357, 6.010077, 10.35619], [7.43105, 4.017186, 9.375205], [1.088362, 7.008835, 8.366329], [9.014099, 5.024105, 7.342979], [9.07377, 8.027474, 6.41564], [0.784658, 6.002203, 5.195001]]}, "relaxed_by_dft_angstrom": {"symbols": ["W", "W", "W", "W", "W", "W", "W", "W", "W", "W", "W", "W", "W", "W", "W", "W", "W", "W", "W", "W", "W", "W", "W", "W", "W", "W", "W", "W", "W", "W", "W", "W", "W", "W", "W", "W", "W", "W", "W", "W", "W", "W", "W", "W", "W", "W", "W", "W", "W", "W", "W", "W", "W", "W", "W", "W", "W", "W", "W", "W", "W", "Mn", "W", "W", "W", "W", "W", "W", "W", "W", "W", "W", "W", "W", "W", "W", "W", "W", "W", "W", "W", "W", "W", "W", "W", "W", "W", "W", "W", "W", "W", "W", "W", "W", "W", "W", "W", "W", "W", "W", "W", "W", "W", "W", "W", "W", "W", "W"], "cell": [[9.5064, 0.0, 0.0], [0.0, 10.020625, 0.0], [0.0, 0.0, 18.675206]], "positions": [[2.371641, 4.044036, 14.540321], [3.591462, 2.007721, 15.77095], [3.661072, 5.013117, 16.687489], [2.073275, 3.028369, 17.712816], [0.485789, 1.007409, 0.044028], [3.655358, 4.02804, 1.023822], [2.070931, 2.004095, 2.026908], [2.076066, 5.030886, 3.057605], [3.591543, 3.014934, 3.965492], [1.158933, 2.005455, 13.305698], [2.672996, -0.001767, 12.390505], [2.675926, 3.0223, 11.364188], [1.092471, 1.003525, 10.356543], [9.014535, 9.031887, 9.376059], [2.67986, 2.001107, 8.367742], [1.088602, 0.016358, 7.346627], [1.171831, 3.020457, 6.424863], [2.376499, 0.978664, 5.196443], [3.957204, 9.04791, 14.53918], [5.177671, 7.018968, 15.77641], [5.24342, 0.003589, 16.685983], [3.655591, 8.037372, 17.713509], [2.071837, 6.020637, 0.048303], [5.241301, 9.038779, 1.02608], [3.658008, 7.01705, 2.038918], [3.678114, 0.023676, 3.050474], [5.162968, 8.047946, 3.972218], [2.741741, 7.013295, 13.307762], [4.25794, 5.00705, 12.388733], [4.25906, 8.032253, 11.36597], [2.677244, 6.012076, 10.356406], [1.094444, 4.020648, 9.374957], [4.257285, 7.007534, 8.372609], [2.678915, 5.024655, 7.341131], [2.73903, 8.030819, 6.431105], [3.959545, 6.007869, 5.202701], [5.541618, 4.040218, 14.5395], [6.760996, 2.005375, 15.77444], [6.82922, 5.013189, 16.686518], [5.243262, 3.028275, 17.709071], [3.656583, 1.008533, 0.042863], [6.824233, 4.029744, 1.025791], [5.236497, 2.011898, 2.022796], [5.24979, 5.023948, 3.06567], [6.762389, 2.979315, 3.958513], [4.326591, 2.004866, 13.30581], [5.84222, -0.002415, 12.389771], [5.84526, 3.021546, 11.364171], [4.2619, 1.001372, 10.356529], [2.676314, 9.03017, 9.379498], [5.84991, 1.997781, 8.368076], [4.258128, 0.013191, 7.345484], [4.344613, 2.997446, 6.41767], [5.548433, 0.932911, 5.211886], [7.125712, 9.050208, 14.53853], [8.346443, 7.019665, 15.774912], [8.411265, 0.003351, 16.684396], [6.825577, 8.038882, 17.713939], [5.241029, 6.016963, 0.049616], [8.412117, 9.033269, 1.018604], [6.819659, 7.035412, 2.037725], [6.831242, 0.049848, 3.010986], [8.304224, 8.062503, 3.978625], [5.909779, 7.013815, 13.307575], [7.426139, 5.008172, 12.389633], [7.428223, 8.032473, 11.365985], [5.845858, 6.011684, 10.35721], [4.26352, 4.018013, 9.373428], [7.430083, 7.008543, 8.371965], [5.844258, 5.022554, 7.341363], [5.907065, 8.022338, 6.432906], [7.128263, 6.009323, 5.19082], [8.709865, 4.043743, 14.539573], [0.421885, 2.008541, 15.771101], [0.490672, 5.014351, 16.689224], [8.410263, 3.027924, 17.707976], [6.825772, 1.002838, 0.057317], [0.485805, 4.026207, 1.024905], [8.408079, 2.010848, 2.022818], [8.411146, 5.033324, 3.063225], [0.418661, 3.016925, 3.963624], [7.496259, 2.00542, 13.305613], [9.010652, -0.001183, 12.389919], [9.013068, 3.022378, 11.364649], [7.431124, 1.001952, 10.354954], [5.846752, 9.028804, 9.376243], [9.014364, 2.002397, 8.367125], [7.42477, 0.009064, 7.334905], [7.499015, 3.023324, 6.428399], [8.73257, 0.99542, 5.216974], [0.787332, 9.049429, 14.539709], [2.008, 7.01921, 15.773974], [2.074406, 0.003177, 16.688496], [0.488509, 8.037642, 17.71445], [8.407545, 6.016635, 0.047973], [2.072669, 9.036567, 1.024951], [0.480802, 7.018027, 2.040671], [0.466017, 0.019825, 3.054991], [1.996942, 8.042398, 3.966002], [9.079166, 7.014449, 13.306687], [1.088396, 5.007889, 12.388755], [1.090122, 8.032807, 11.36479], [9.014955, 6.012985, 10.356319], [7.431565, 4.019912, 9.376824], [1.091137, 7.009655, 8.368228], [9.01349, 5.025377, 7.342757], [9.076523, 8.027955, 6.424201], [0.787081, 6.003131, 5.196848]]}}, {"cell": "Σ5(310) tilt boundary with one Mn", "site": "interstitial, 9 neighbours at 2.27–2.87 Å and the next at 3.76", "energy_from_the_grain_eV": 0.284, "dft_version": "0.2.0", "k_mesh": [4, 3, 2], "energy_eV": -1126782.7715538132, "stress_GPa": [[3.5739, 0.0, 0.7754], [0.0, 2.2887, 0.0], [0.7754, 0.0, -1.8249]], "total_site_moment_bohr_magnetons": 0.0, "start_made_by": "relaxation in the learned potential PET-OMat", "start_angstrom": {"symbols": ["W", "W", "W", "W", "W", "W", "W", "W", "W", "W", "W", "W", "W", "W", "W", "W", "W", "W", "W", "W", "W", "W", "W", "W", "W", "W", "W", "W", "W", "W", "W", "W", "W", "W", "W", "W", "W", "W", "W", "W", "W", "W", "W", "W", "W", "W", "W", "W", "W", "W", "W", "W", "W", "W", "W", "W", "W", "W", "W", "W", "W", "W", "W", "W", "W", "W", "W", "W", "W", "W", "W", "W", "W", "W", "W", "W", "W", "W", "W", "W", "W", "W", "W", "W", "W", "W", "W", "W", "W", "W", "W", "W", "W", "W", "W", "W", "W", "W", "W", "W", "W", "W", "W", "W", "W", "W", "W", "W", "Mn"], "cell": [[9.5064, 0.0, 0.0], [0.0, 10.020625, 0.0], [0.0, 0.0, 18.675206]], "positions": [[2.374629, 4.039552, 14.536481], [3.624143, 2.00896, 15.769615], [3.693783, 5.00901, 16.669794], [2.111572, 3.027331, 17.70166], [0.531675, 1.01557, 0.01482], [3.702639, 4.022346, 1.006626], [2.128026, 2.019498, 2.011353], [2.110903, 5.03246, 3.047591], [3.643505, 3.043374, 3.956778], [1.125876, 2.010104, 13.307342], [2.638912, 0.003571, 12.404792], [2.636601, 3.028253, 11.372082], [1.048313, 1.01557, 10.385087], [8.95593, 9.037292, 9.418259], [2.635168, 2.019336, 8.384678], [1.035674, 0.057319, 7.456224], [1.114785, 3.021396, 6.439815], [2.402239, 0.984396, 5.17724], [3.959105, 9.047614, 14.536747], [5.210649, 7.015413, 15.76982], [5.279019, 0.003775, 16.667741], [3.701015, 8.038616, 17.685892], [2.117698, 6.008222, 0.015837], [5.297353, 9.040144, 0.99114], [3.751596, 6.992361, 1.954929], [3.73701, 0.043734, 3.015614], [5.250445, 8.043216, 3.944374], [2.708509, 7.016851, 13.305436], [4.221839, 5.008466, 12.405437], [4.217666, 8.037709, 11.380986], [2.636103, 6.011612, 10.375242], [1.049084, 4.027535, 9.388152], [4.206025, 7.01062, 8.397124], [2.63081, 5.03488, 7.341539], [2.681231, 8.021043, 6.501152], [3.969519, 6.026211, 5.197075], [5.543194, 4.036596, 14.537556], [6.793608, 2.008128, 15.771252], [6.86455, 5.008466, 16.669676], [5.281977, 3.028501, 17.700472], [3.703683, 1.011261, 0.02333], [6.872203, 4.026283, 1.011745], [5.293564, 2.01759, 2.014072], [5.2894, 5.026567, 3.047854], [6.798341, 3.031213, 3.96209], [4.292781, 2.008128, 13.303862], [5.80737, 0.003775, 12.407371], [5.804411, 3.028501, 11.37464], [4.216305, 1.010733, 10.371287], [2.63429, 9.036699, 9.407434], [5.792824, 2.01759, 8.385834], [4.201518, 0.022936, 7.362182], [4.288048, 3.031213, 6.437817], [5.543194, 0.983214, 5.199953], [7.127284, 9.047614, 14.538365], [8.37788, 7.016851, 15.769678], [8.447477, 0.003571, 16.67032], [6.868722, 8.037709, 17.694127], [5.293812, 6.007857, 0.018243], [8.452098, 9.036699, 0.992473], [6.880363, 7.01062, 2.002782], [6.884871, 0.022936, 3.037725], [8.405158, 8.021043, 3.898756], [5.87574, 7.015413, 13.305294], [7.392606, 5.00901, 12.405318], [7.385373, 8.038616, 11.38922], [5.792576, 6.007857, 10.381664], [4.214185, 4.026283, 9.388163], [7.334792, 6.992361, 8.444977], [5.796989, 5.026567, 7.352053], [5.835944, 8.043216, 6.455534], [7.11687, 6.026211, 5.202831], [8.71176, 4.039552, 14.538631], [0.454113, 2.010104, 15.767772], [0.523572, 5.010035, 16.672807], [8.449787, 3.028253, 17.70303], [6.870083, 1.010733, 0.02862], [0.530904, 4.027535, 1.011756], [8.45122, 2.019336, 2.015228], [8.455579, 5.03488, 3.058367], [0.465204, 3.021396, 3.960092], [7.462246, 2.00896, 13.305499], [8.9765, 0.003541, 12.407197], [8.974816, 3.027331, 11.373453], [7.382705, 1.011261, 10.376577], [5.789035, 9.040144, 9.408767], [8.958362, 2.019498, 8.388554], [7.349379, 0.043734, 7.384292], [7.442884, 3.043374, 6.443129], [8.684149, 0.984396, 5.222666], [0.789994, 9.047496, 14.537556], [2.039166, 7.015668, 15.767635], [2.109889, 0.003541, 16.667915], [0.528849, 8.03816, 17.69377], [8.450285, 6.011612, 0.024665], [2.130458, 9.037292, 0.981648], [0.543373, 7.013478, 1.983697], [0.544315, 0.057319, 2.943683], [2.22648, 7.974351, 3.810095], [9.047223, 7.015668, 13.307479], [1.056417, 5.010035, 12.402305], [1.051139, 8.03816, 11.381342], [8.96869, 6.008222, 10.384071], [7.383749, 4.022346, 9.393281], [1.036615, 7.013478, 8.416209], [8.975486, 5.03246, 7.352315], [8.859909, 7.974351, 6.589812], [0.789994, 6.084507, 5.199953], [0.789994, 9.013026, 5.199953]]}, "relaxed_by_dft_angstrom": {"symbols": ["W", "W", "W", "W", "W", "W", "W", "W", "W", "W", "W", "W", "W", "W", "W", "W", "W", "W", "W", "W", "W", "W", "W", "W", "W", "W", "W", "W", "W", "W", "W", "W", "W", "W", "W", "W", "W", "W", "W", "W", "W", "W", "W", "W", "W", "W", "W", "W", "W", "W", "W", "W", "W", "W", "W", "W", "W", "W", "W", "W", "W", "W", "W", "W", "W", "W", "W", "W", "W", "W", "W", "W", "W", "W", "W", "W", "W", "W", "W", "W", "W", "W", "W", "W", "W", "W", "W", "W", "W", "W", "W", "W", "W", "W", "W", "W", "W", "W", "W", "W", "W", "W", "W", "W", "W", "W", "W", "W", "Mn"], "cell": [[9.5064, 0.0, 0.0], [0.0, 10.020625, 0.0], [0.0, 0.0, 18.675206]], "positions": [[2.371829, 4.045029, 14.538639], [3.608804, 2.011246, 15.764514], [3.68477, 5.009451, 16.66916], [2.100957, 3.02948, 17.700568], [0.522101, 1.013466, 0.015819], [3.6936, 4.025074, 1.004865], [2.117026, 2.02014, 2.010694], [2.098546, 5.032423, 3.054349], [3.622518, 3.044193, 3.956032], [1.138876, 2.014009, 13.308144], [2.64809, 0.004874, 12.409456], [2.648178, 3.029387, 11.372199], [1.057887, 1.013466, 10.384087], [8.966375, 9.035132, 9.420895], [2.647388, 2.022317, 8.385117], [1.045537, 0.057144, 7.449227], [1.130201, 3.01104, 6.439526], [2.403504, 0.969919, 5.179865], [3.958132, 9.04711, 14.534957], [5.19962, 7.015484, 15.768547], [5.268805, 0.006824, 16.666339], [3.692328, 8.039882, 17.679018], [2.104419, 6.009821, 0.019315], [5.289523, 9.04261, 0.987051], [3.747288, 6.988631, 1.946052], [3.731447, 0.045939, 3.006658], [5.246131, 8.041935, 3.94249], [2.719004, 7.015956, 13.304774], [4.229909, 5.008091, 12.4035], [4.228863, 8.039462, 11.384522], [2.646268, 6.012276, 10.371242], [1.059285, 4.030254, 9.385281], [4.214559, 7.010525, 8.396644], [2.639643, 5.038084, 7.330757], [2.693465, 8.038982, 6.488966], [3.970275, 6.031397, 5.197453], [5.543194, 4.035482, 14.537556], [6.78112, 2.010404, 15.771265], [6.85648, 5.008091, 16.671613], [5.271188, 3.029843, 17.699417], [3.692381, 1.013409, 0.020461], [6.861659, 4.025007, 1.014338], [5.280942, 2.020613, 2.01531], [5.279245, 5.02474, 3.05534], [6.787667, 3.022721, 3.965054], [4.305269, 2.010404, 13.303848], [5.817583, 0.006824, 12.408773], [5.815201, 3.029843, 11.375696], [4.22684, 1.011368, 10.372402], [2.640442, 9.038126, 9.407541], [5.805446, 2.020613, 8.384597], [4.208807, 0.022974, 7.366526], [4.298721, 3.022721, 6.434853], [5.543194, 0.974668, 5.199953], [7.128257, 9.04711, 14.540156], [8.367385, 7.015956, 15.770339], [8.438298, 0.004874, 16.665657], [6.857526, 8.039462, 17.690591], [5.285803, 6.009361, 0.019515], [8.445946, 9.038126, 0.992365], [6.87183, 7.010525, 2.003263], [6.877581, 0.022974, 3.03338], [8.392923, 8.038982, 3.910941], [5.886768, 7.015484, 13.306566], [7.401619, 5.009451, 12.405953], [7.39406, 8.039882, 11.396095], [5.800586, 6.009361, 10.380392], [4.224729, 4.025007, 9.385569], [7.3391, 6.988631, 8.453854], [5.807144, 5.02474, 7.344567], [5.840258, 8.041935, 6.457417], [7.116114, 6.031397, 5.202454], [8.71456, 4.045029, 14.536473], [0.441113, 2.014009, 15.766969], [0.514731, 5.010368, 16.676013], [8.43821, 3.029387, 17.702913], [6.859548, 1.011368, 0.027505], [0.520703, 4.030254, 1.014626], [8.439, 2.022317, 2.01479], [8.446745, 5.038084, 3.06915], [0.449787, 3.01104, 3.96038], [7.477585, 2.011246, 13.310599], [8.986601, 0.005288, 12.410309], [8.985432, 3.02948, 11.374545], [7.394008, 1.013409, 10.379445], [5.796866, 9.04261, 9.412856], [8.969363, 2.02014, 8.389213], [7.354941, 0.045939, 7.393249], [7.46387, 3.044193, 6.443874], [8.682884, 0.969919, 5.220041], [0.789994, 9.042931, 14.537556], [2.027325, 7.014851, 15.767658], [2.099788, 0.005288, 16.664804], [0.517644, 8.038801, 17.690788], [8.44012, 6.012276, 0.028665], [2.120014, 9.035132, 0.979012], [0.532934, 7.013561, 1.989354], [0.534452, 0.057144, 2.95068], [2.261523, 7.972457, 3.787693], [9.059063, 7.014851, 13.307455], [1.065257, 5.010368, 12.3991], [1.062345, 8.038801, 11.384324], [8.981969, 6.009821, 10.380591], [7.392789, 4.025074, 9.395042], [1.047055, 7.013561, 8.410553], [8.987843, 5.032423, 7.345558], [8.824866, 7.972457, 6.612214], [0.789994, 6.089475, 5.199953], [0.789994, 8.960908, 5.199953]]}}, {"cell": "clean Σ5(210) tilt boundary", "k_mesh": [4, 5, 2], "energy_eV": -873348.3189772194, "stress_GPa": [[3.3706, -0.0, -0.0], [-0.0, 5.5311, -0.2072], [-0.0, -0.2072, -0.4242]], "total_site_moment_bohr_magnetons": 0.0, "start_made_by": "relaxation in the learned potential PET-OMat", "start_angstrom": {"symbols": ["W", "W", "W", "W", "W", "W", "W", "W", "W", "W", "W", "W", "W", "W", "W", "W", "W", "W", "W", "W", "W", "W", "W", "W", "W", "W", "W", "W", "W", "W", "W", "W", "W", "W", "W", "W", "W", "W", "W", "W", "W", "W", "W", "W", "W", "W", "W", "W", "W", "W", "W", "W", "W", "W", "W", "W", "W", "W", "W", "W", "W", "W", "W", "W", "W", "W", "W", "W", "W", "W", "W", "W", "W", "W", "W", "W", "W", "W", "W", "W", "W", "W", "W", "W"], "cell": [[9.5064, 0.0, 0.0], [0.0, 7.085652, -0.0], [0.0, 3.306638, 20.520443]], "positions": [[3.970209, 3.600212, 15.519647], [0.779628, 8.123897, 16.835357], [2.358479, 5.814654, 17.08991], [0.761426, 3.705088, 18.057112], [2.355851, 8.637612, 18.879548], [0.770476, 6.485884, 19.421484], [2.352271, 4.395196, 20.117152], [0.767871, 5.997324, 0.43363], [2.354876, 3.906635, 1.129298], [0.771451, 1.754907, 1.671234], [2.345826, 6.687431, 2.49367], [0.774079, 4.577866, 3.460872], [2.364028, 2.268622, 3.715425], [8.723409, 6.792307, 5.031135], [2.373225, 8.440734, 14.781387], [0.788469, 6.260238, 14.281491], [2.377151, 4.167662, 13.43645], [0.790632, 9.103131, 12.713477], [2.374877, 6.957608, 12.073892], [0.790309, 4.85036, 11.343354], [2.374733, 2.725587, 10.60598], [0.790333, 7.666932, 9.944802], [2.374709, 5.542159, 9.207428], [0.790477, 3.434911, 8.47689], [2.375032, 1.289388, 7.837305], [0.792751, 6.224857, 7.114332], [2.372869, 4.132281, 6.269291], [0.788825, 1.951785, 5.769395], [7.139009, 3.600212, 15.519647], [3.948428, 8.123897, 16.835357], [5.527279, 5.814654, 17.08991], [3.930226, 3.705088, 18.057112], [5.524651, 8.637612, 18.879548], [3.939276, 6.485884, 19.421484], [5.521071, 4.395196, 20.117152], [3.936671, 5.997324, 0.43363], [5.523676, 3.906635, 1.129298], [3.940251, 1.754907, 1.671234], [5.514626, 6.687431, 2.49367], [3.942879, 4.577866, 3.460872], [5.532828, 2.268622, 3.715425], [2.385809, 6.792307, 5.031135], [5.542025, 8.440734, 14.781387], [3.957269, 6.260238, 14.281491], [5.545951, 4.167662, 13.43645], [3.959432, 9.103131, 12.713477], [5.543677, 6.957608, 12.073892], [3.959109, 4.85036, 11.343354], [5.543533, 2.725587, 10.60598], [3.959133, 7.666932, 9.944802], [5.543509, 5.542159, 9.207428], [3.959277, 3.434911, 8.47689], [5.543832, 1.289388, 7.837305], [3.961551, 6.224857, 7.114332], [5.541669, 4.132281, 6.269291], [3.957625, 1.951785, 5.769395], [0.801409, 3.600212, 15.519647], [7.117228, 8.123897, 16.835357], [8.696079, 5.814654, 17.08991], [7.099026, 3.705088, 18.057112], [8.693451, 8.637612, 18.879548], [7.108076, 6.485884, 19.421484], [8.689871, 4.395196, 20.117152], [7.105471, 5.997324, 0.43363], [8.692476, 3.906635, 1.129298], [7.109051, 1.754907, 1.671234], [8.683426, 6.687431, 2.49367], [7.111679, 4.577866, 3.460872], [8.701628, 2.268622, 3.715425], [5.554609, 6.792307, 5.031135], [8.710825, 8.440734, 14.781387], [7.126069, 6.260238, 14.281491], [8.714751, 4.167662, 13.43645], [7.128232, 9.103131, 12.713477], [8.712477, 6.957608, 12.073892], [7.127909, 4.85036, 11.343354], [8.712333, 2.725587, 10.60598], [7.127933, 7.666932, 9.944802], [8.712309, 5.542159, 9.207428], [7.128077, 3.434911, 8.47689], [8.712632, 1.289388, 7.837305], [7.130351, 6.224857, 7.114332], [8.710469, 4.132281, 6.269291], [7.126425, 1.951785, 5.769395]]}, "relaxed_by_dft_angstrom": {"symbols": ["W", "W", "W", "W", "W", "W", "W", "W", "W", "W", "W", "W", "W", "W", "W", "W", "W", "W", "W", "W", "W", "W", "W", "W", "W", "W", "W", "W", "W", "W", "W", "W", "W", "W", "W", "W", "W", "W", "W", "W", "W", "W", "W", "W", "W", "W", "W", "W", "W", "W", "W", "W", "W", "W", "W", "W", "W", "W", "W", "W", "W", "W", "W", "W", "W", "W", "W", "W", "W", "W", "W", "W", "W", "W", "W", "W", "W", "W", "W", "W", "W", "W", "W", "W"], "cell": [[9.5064, 0.0, 0.0], [0.0, 7.085652, 0.0], [0.0, 3.306638, 20.520443]], "positions": [[3.996915, 3.588903, 15.539296], [0.775267, 8.171619, 16.817255], [2.34788, 5.810677, 17.122332], [0.736823, 3.701571, 18.064305], [2.341086, 8.6205, 18.886133], [0.757346, 6.487982, 19.422564], [2.335511, 4.38627, 20.125752], [0.751111, 6.006249, 0.42503], [2.341746, 3.904537, 1.128218], [0.756686, 1.772019, 1.664649], [2.321223, 6.690948, 2.486477], [0.76348, 4.581842, 3.42845], [2.359667, 2.2209, 3.733527], [8.750115, 6.803617, 5.011486], [2.380183, 8.383916, 14.762069], [0.794782, 6.221426, 14.262288], [2.389247, 4.145923, 13.441897], [0.799712, 9.100869, 12.711982], [2.382005, 6.95183, 12.055969], [0.797826, 4.84338, 11.342468], [2.383155, 2.723658, 10.603787], [0.798755, 7.668861, 9.946995], [2.382226, 5.549139, 9.208314], [0.797605, 3.440689, 8.494813], [2.384112, 1.29165, 7.8388], [0.804847, 6.246596, 7.108885], [2.379182, 4.171093, 6.288494], [0.795783, 2.008603, 5.788713], [7.165715, 3.588903, 15.539296], [3.944067, 8.171619, 16.817255], [5.51668, 5.810677, 17.122332], [3.905623, 3.701571, 18.064305], [5.509886, 8.6205, 18.886133], [3.926146, 6.487982, 19.422564], [5.504311, 4.38627, 20.125752], [3.919911, 6.006249, 0.42503], [5.510546, 3.904537, 1.128218], [3.925486, 1.772019, 1.664649], [5.490023, 6.690948, 2.486477], [3.93228, 4.581842, 3.42845], [5.528467, 2.2209, 3.733527], [2.412515, 6.803617, 5.011486], [5.548983, 8.383916, 14.762069], [3.963582, 6.221426, 14.262288], [5.558047, 4.145923, 13.441897], [3.968512, 9.100869, 12.711982], [5.550805, 6.95183, 12.055969], [3.966626, 4.84338, 11.342468], [5.551955, 2.723658, 10.603787], [3.967555, 7.668861, 9.946995], [5.551026, 5.549139, 9.208314], [3.966405, 3.440689, 8.494813], [5.552912, 1.29165, 7.8388], [3.973647, 6.246596, 7.108885], [5.547982, 4.171093, 6.288494], [3.964583, 2.008603, 5.788713], [0.828115, 3.588903, 15.539296], [7.112867, 8.171619, 16.817255], [8.68548, 5.810677, 17.122332], [7.074423, 3.701571, 18.064305], [8.678686, 8.6205, 18.886133], [7.094946, 6.487982, 19.422564], [8.673111, 4.38627, 20.125752], [7.088711, 6.006249, 0.42503], [8.679346, 3.904537, 1.128218], [7.094286, 1.772019, 1.664649], [8.658823, 6.690948, 2.486477], [7.10108, 4.581842, 3.42845], [8.697267, 2.2209, 3.733527], [5.581315, 6.803617, 5.011486], [8.717783, 8.383916, 14.762069], [7.132382, 6.221426, 14.262288], [8.726847, 4.145923, 13.441897], [7.137312, 9.100869, 12.711982], [8.719605, 6.95183, 12.055969], [7.135426, 4.84338, 11.342468], [8.720755, 2.723658, 10.603787], [7.136355, 7.668861, 9.946995], [8.719826, 5.549139, 9.208314], [7.135205, 3.440689, 8.494813], [8.721712, 1.29165, 7.8388], [7.142447, 6.246596, 7.108885], [8.716782, 4.171093, 6.288494], [7.133383, 2.008603, 5.788713]]}}, {"cell": "Σ5(210) tilt boundary with one Mn", "site": "interstitial, 10 neighbours at 2.38–3.10 Å and the next at 3.95", "energy_from_the_grain_eV": -1.089, "dft_version": "0.2.0", "k_mesh": [4, 5, 2], "energy_eV": -877252.7797570591, "stress_GPa": [[1.4619, 0.0362, 0.8571], [0.0362, 3.9828, -0.7373], [0.8571, -0.7373, -2.7123]], "total_site_moment_bohr_magnetons": 0.0, "start_made_by": "relaxation in the learned potential PET-OMat", "start_angstrom": {"symbols": ["W", "W", "W", "W", "W", "W", "W", "W", "W", "W", "W", "W", "W", "W", "W", "W", "W", "W", "W", "W", "W", "W", "W", "W", "W", "W", "W", "W", "W", "W", "W", "W", "W", "W", "W", "W", "W", "W", "W", "W", "W", "W", "W", "W", "W", "W", "W", "W", "W", "W", "W", "W", "W", "W", "W", "W", "W", "W", "W", "W", "W", "W", "W", "W", "W", "W", "W", "W", "W", "W", "W", "W", "W", "W", "W", "W", "W", "W", "W", "W", "W", "W", "W", "W", "Mn"], "cell": [[9.5064, 0.0, 0.0], [0.0, 7.085652, 0.0], [0.0, 3.306638, 20.520443]], "positions": [[3.986137, 3.577933, 15.542373], [0.78063, 8.125612, 16.804581], [2.357416, 5.759392, 17.094318], [0.763055, 3.65211, 18.058638], [2.353241, 8.564181, 18.864683], [0.770766, 6.429339, 19.403308], [2.35123, 4.329341, 20.117224], [0.775368, 5.947597, 0.38729], [2.354874, 3.838151, 1.099619], [0.765563, 1.717556, 1.662704], [2.343356, 6.651657, 2.483541], [0.794568, 4.537426, 3.360976], [2.36367, 2.1392, 3.7445], [9.27577, 6.743657, 4.91991], [2.375027, 8.412968, 14.769786], [0.787572, 6.251897, 14.266017], [2.380171, 4.191589, 13.47895], [0.790499, 9.145064, 12.732494], [2.375192, 6.996161, 12.081027], [0.782811, 4.887126, 11.376206], [2.376488, 2.77399, 10.641028], [0.785896, 7.726168, 9.994337], [2.375579, 5.594742, 9.28428], [0.785629, 3.500422, 8.537613], [2.377149, 1.355418, 7.892747], [0.812738, 6.316737, 7.259864], [2.374374, 4.258511, 6.327615], [0.815466, 2.101064, 5.838665], [7.148008, 3.580391, 15.538228], [3.946709, 8.125612, 16.804581], [5.525833, 5.761939, 17.090188], [3.923656, 3.65211, 18.058638], [5.515563, 8.566199, 18.8539], [3.938982, 6.429339, 19.403308], [5.519287, 4.337775, 20.108464], [3.927091, 5.947597, 0.38729], [5.526993, 3.854157, 1.102988], [3.940919, 1.717556, 1.662704], [5.516993, 6.649923, 2.361078], [3.920263, 4.537426, 3.360976], [5.515613, 2.273672, 3.749339], [2.394808, 6.76748, 5.054208], [5.544911, 8.410201, 14.767501], [3.961175, 6.251897, 14.266017], [5.55202, 4.189256, 13.467946], [3.963798, 9.145064, 12.732494], [5.548677, 6.995155, 12.068385], [3.968347, 4.887126, 11.376206], [5.549458, 2.773101, 10.621831], [3.96708, 7.726168, 9.994337], [5.568375, 5.601336, 9.227809], [3.964754, 3.500422, 8.537613], [5.542508, 1.339433, 7.849791], [3.947604, 6.316737, 7.259864], [5.535379, 4.259121, 6.307676], [3.934587, 2.101064, 5.838665], [0.803478, 3.577933, 15.542373], [7.11687, 8.132536, 16.802977], [8.695399, 5.761939, 17.090188], [7.096556, 3.651077, 18.057099], [8.697319, 8.566199, 18.8539], [7.108074, 6.435703, 19.388501], [8.689572, 4.337775, 20.108464], [7.10443, 5.952824, 0.368824], [8.689155, 3.854157, 1.102988], [7.106441, 1.754084, 1.641473], [8.676118, 6.649923, 2.361078], [7.110616, 4.56441, 3.513601], [8.718126, 2.273672, 3.749339], [5.020245, 6.743657, 4.91991], [8.711542, 8.410201, 14.767501], [7.127574, 6.25213, 14.263364], [8.714722, 4.189256, 13.467946], [7.130349, 9.139746, 12.719338], [8.708107, 6.995155, 12.068385], [7.128779, 4.889644, 11.361141], [8.709918, 2.773101, 10.621831], [7.129688, 7.71647, 9.939118], [8.689183, 5.601336, 9.227809], [7.128392, 3.506941, 8.507501], [8.718189, 1.339433, 7.849791], [7.133371, 6.327156, 6.929449], [8.719768, 4.259121, 6.307676], [7.128227, 2.084503, 5.858768], [7.121241, 7.41696, 4.081203]]}, "relaxed_by_dft_angstrom": {"symbols": ["W", "W", "W", "W", "W", "W", "W", "W", "W", "W", "W", "W", "W", "W", "W", "W", "W", "W", "W", "W", "W", "W", "W", "W", "W", "W", "W", "W", "W", "W", "W", "W", "W", "W", "W", "W", "W", "W", "W", "W", "W", "W", "W", "W", "W", "W", "W", "W", "W", "W", "W", "W", "W", "W", "W", "W", "W", "W", "W", "W", "W", "W", "W", "W", "W", "W", "W", "W", "W", "W", "W", "W", "W", "W", "W", "W", "W", "W", "W", "W", "W", "W", "W", "W", "Mn"], "cell": [[9.5064, 0.0, 0.0], [0.0, 7.085652, 0.0], [0.0, 3.306638, 20.520443]], "positions": [[4.088166, 3.575756, 15.538963], [0.779468, 8.147755, 16.800915], [2.337131, 5.800395, 17.09697], [0.675902, 3.687802, 18.040051], [2.318689, 8.597201, 18.860029], [0.741067, 6.457735, 19.403898], [2.312761, 4.358928, 20.116022], [0.748583, 5.970103, 0.377594], [2.331453, 3.866246, 1.104745], [0.741439, 1.732892, 1.669332], [2.331653, 6.681542, 2.491926], [0.759661, 4.554489, 3.335693], [2.352765, 2.163391, 3.73837], [9.256503, 6.779079, 4.922388], [2.409685, 8.398971, 14.760614], [0.814706, 6.231161, 14.26782], [2.430896, 4.165947, 13.461655], [0.823676, 9.121973, 12.725369], [2.401139, 6.970945, 12.082174], [0.804827, 4.864415, 11.368356], [2.39788, 2.752021, 10.636635], [0.803405, 7.701743, 9.98908], [2.389525, 5.572273, 9.275752], [0.798684, 3.472852, 8.528835], [2.379353, 1.334143, 7.888366], [0.800862, 6.282809, 7.256719], [2.376165, 4.237197, 6.321899], [0.808892, 2.054011, 5.824214], [7.260559, 3.586815, 15.542246], [3.942413, 8.143124, 16.801574], [5.506557, 5.799237, 17.101389], [3.835038, 3.684999, 18.042099], [5.479561, 8.600972, 18.846778], [3.905299, 6.455351, 19.403765], [5.478211, 4.365888, 20.100714], [3.898356, 5.971432, 0.382556], [5.504866, 3.885282, 1.085357], [3.926685, 1.73233, 1.667153], [5.512867, 6.677368, 2.352083], [3.927096, 4.556985, 3.334145], [5.51977, 2.346405, 3.738117], [2.363155, 6.752946, 5.081353], [5.58005, 8.397844, 14.757383], [3.990791, 6.232072, 14.264481], [5.601472, 4.161965, 13.452343], [4.000021, 9.122484, 12.724475], [5.573963, 6.96977, 12.067687], [3.990424, 4.864887, 11.367857], [5.568585, 2.746563, 10.61461], [3.984569, 7.701401, 9.989581], [5.581509, 5.575519, 9.222359], [3.973968, 3.472576, 8.529947], [5.543352, 1.320198, 7.838023], [3.953813, 6.283939, 7.261579], [5.534622, 4.223426, 6.298605], [3.927312, 2.049802, 5.823558], [0.907447, 3.578592, 15.540401], [7.111641, 8.150265, 16.800412], [8.673862, 5.806435, 17.098736], [7.010683, 3.678721, 18.054562], [8.661704, 8.602121, 18.843617], [7.076639, 6.469576, 19.396417], [8.655665, 4.365672, 20.100026], [7.0793, 5.971742, 0.366819], [8.662372, 3.882214, 1.084773], [7.086801, 1.777321, 1.64174], [8.669725, 6.673562, 2.351688], [7.101698, 4.699293, 4.002188], [8.687215, 2.343905, 3.737271], [4.968349, 6.765552, 4.922981], [8.744751, 8.397144, 14.757739], [7.156561, 6.22965, 14.266265], [8.763874, 4.160571, 13.449719], [7.164893, 9.114651, 12.711951], [8.734264, 6.969376, 12.068025], [7.150382, 4.863208, 11.345085], [8.732728, 2.745867, 10.614193], [7.14695, 7.692169, 9.935887], [8.707211, 5.574612, 9.223886], [7.140145, 3.471568, 8.48684], [8.72311, 1.319355, 7.836881], [7.1293, 6.283466, 6.962146], [8.717337, 4.225686, 6.295123], [7.122366, 1.986557, 5.816163], [7.104276, 7.365102, 4.060114]]}}, {"cell": "Σ5(210) tilt boundary with one Mn", "site": "in place of one W, 0.1 Å from site 2, 12 neighbours at 2.49–3.19 Å and the next at 4.08, +2.7 µB", "energy_from_the_grain_eV": -0.801, "dft_version": "0.2.0", "k_mesh": [4, 5, 2], "energy_eV": -866855.220950671, "stress_GPa": [[4.469, 0.0362, -0.3238], [0.0362, 5.9371, 0.0114], [-0.3238, 0.0114, 1.2525]], "total_site_moment_bohr_magnetons": 2.58, "start_made_by": "relaxation in the learned potential PET-OMat", "start_angstrom": {"symbols": ["W", "W", "W", "W", "W", "W", "W", "W", "W", "W", "W", "W", "W", "W", "W", "W", "W", "W", "W", "W", "W", "W", "W", "W", "W", "W", "W", "W", "W", "W", "W", "W", "W", "W", "W", "W", "W", "W", "W", "W", "W", "W", "W", "W", "W", "W", "W", "W", "W", "W", "W", "W", "W", "W", "W", "W", "W", "W", "W", "W", "W", "W", "W", "W", "W", "W", "W", "W", "Mn", "W", "W", "W", "W", "W", "W", "W", "W", "W", "W", "W", "W", "W", "W", "W"], "cell": [[9.5064, 0.0, 0.0], [0.0, 7.085652, 0.0], [0.0, 3.306638, 20.520443]], "positions": [[4.016491, 3.591089, 15.55095], [0.771876, 8.173323, 16.833609], [2.338572, 5.812099, 17.143461], [0.715804, 3.708835, 18.088665], [2.32923, 8.62548, 18.905505], [0.74164, 6.492802, 19.464046], [2.31153, 4.394608, 20.157349], [0.731009, 6.015698, 0.460527], [2.319738, 3.909973, 1.152419], [0.713162, 1.790681, 1.751863], [2.295869, 6.710824, 2.493506], [0.730102, 4.558675, 3.505104], [2.378084, 2.258268, 3.738404], [8.780855, 6.846402, 5.015706], [2.386746, 8.375515, 14.76749], [0.802691, 6.215847, 14.261325], [2.400731, 4.136642, 13.443427], [0.809281, 9.091332, 12.709749], [2.391673, 6.94257, 12.04953], [0.807721, 4.831815, 11.334166], [2.394063, 2.710962, 10.595308], [0.808224, 7.658244, 9.930789], [2.393404, 5.537086, 9.196102], [0.807391, 3.425041, 8.47067], [2.387274, 1.280695, 7.81933], [0.815397, 6.236009, 7.083548], [2.378115, 4.15262, 6.278855], [0.771607, 2.011109, 5.71553], [7.182376, 3.589735, 15.553355], [3.942689, 8.178966, 16.830986], [5.509832, 5.812198, 17.142495], [3.887889, 3.708756, 18.083824], [5.502089, 8.62585, 18.904975], [3.914038, 6.491646, 19.442836], [5.499857, 4.395185, 20.154209], [3.904447, 6.011128, 0.440339], [5.508176, 3.910945, 1.150128], [3.913828, 1.779145, 1.676764], [5.470922, 6.711658, 2.486653], [3.924315, 4.618247, 3.436758], [5.507461, 2.258822, 3.73689], [2.428797, 6.814319, 5.010794], [5.557005, 8.375574, 14.767403], [3.971702, 6.215735, 14.263808], [5.570469, 4.136768, 13.442816], [3.978742, 9.090596, 12.709777], [5.561706, 6.942614, 12.049239], [3.977386, 4.832725, 11.335682], [5.563829, 2.710819, 10.594602], [3.97959, 7.656823, 9.93083], [5.564119, 5.537161, 9.194857], [3.978347, 3.424938, 8.484649], [5.575978, 1.280521, 7.816161], [3.989142, 6.227623, 7.090902], [5.571991, 4.151471, 6.276426], [3.973847, 1.994173, 5.785044], [0.849889, 3.589462, 15.554888], [7.113435, 8.17413, 16.833427], [8.677486, 5.81051, 17.150091], [7.062701, 3.708944, 18.086799], [8.669209, 8.624672, 18.912661], [7.087342, 6.492993, 19.462122], [8.659898, 4.401199, 20.176157], [7.079788, 6.015773, 0.458434], [8.667998, 3.914957, 1.189195], [7.111844, 1.793627, 1.744832], [8.63243, 6.721193, 2.511776], [7.116912, 4.56303, 3.504718], [8.695893, 2.322106, 3.731413], [5.608918, 6.817209, 5.00502], [8.725072, 8.376903, 14.767497], [7.141041, 6.216001, 14.261202], [8.739012, 4.137626, 13.44593], [7.148024, 9.091181, 12.709314], [8.729691, 6.942549, 12.048723], [7.146668, 4.831727, 11.333619], [8.731949, 2.711591, 10.593305], [7.149596, 7.657848, 9.929386], [8.731102, 5.538929, 9.19168], [7.148527, 3.424488, 8.46848], [8.733532, 1.292425, 7.80302], [7.161922, 6.235364, 7.078454], [8.726583, 4.159563, 6.246182], [7.180191, 2.007091, 5.70628]]}, "relaxed_by_dft_angstrom": {"symbols": ["W", "W", "W", "W", "W", "W", "W", "W", "W", "W", "W", "W", "W", "W", "W", "W", "W", "W", "W", "W", "W", "W", "W", "W", "W", "W", "W", "W", "W", "W", "W", "W", "W", "W", "W", "W", "W", "W", "W", "W", "W", "W", "W", "W", "W", "W", "W", "W", "W", "W", "W", "W", "W", "W", "W", "W", "W", "W", "W", "W", "W", "W", "W", "W", "W", "W", "W", "W", "Mn", "W", "W", "W", "W", "W", "W", "W", "W", "W", "W", "W", "W", "W", "W", "W"], "cell": [[9.5064, 0.0, 0.0], [0.0, 7.085652, 0.0], [0.0, 3.306638, 20.520443]], "positions": [[4.19218, 3.588166, 15.577417], [0.724409, 8.163611, 16.82775], [2.253609, 5.842743, 17.144974], [0.529788, 3.719973, 18.088698], [2.2003, 8.649959, 18.897166], [0.614014, 6.516863, 19.4683], [2.166193, 4.416236, 20.155263], [0.581865, 6.029681, 0.467621], [2.196362, 3.932858, 1.151644], [0.602518, 1.806034, 1.733774], [2.096424, 6.72531, 2.51168], [0.695993, 4.603922, 3.609726], [2.339582, 2.261662, 3.73468], [8.963385, 6.867714, 4.988661], [2.434106, 8.371794, 14.757253], [0.851719, 6.191996, 14.267671], [2.496038, 4.119113, 13.438621], [0.887161, 9.077491, 12.708295], [2.465356, 6.925413, 12.051789], [0.882954, 4.818338, 11.335999], [2.475125, 2.695957, 10.595998], [0.889391, 7.640977, 9.931513], [2.471122, 5.520658, 9.197128], [0.887768, 3.413397, 8.481773], [2.47733, 1.262755, 7.824331], [0.912982, 6.211834, 7.076439], [2.4496, 4.14328, 6.2823], [0.861733, 1.985885, 5.770403], [7.369467, 3.59529, 15.578286], [3.893211, 8.164102, 16.826339], [5.426511, 5.839273, 17.135454], [3.692871, 3.722151, 18.07432], [5.373826, 8.653367, 18.890423], [3.783637, 6.512662, 19.445856], [5.347261, 4.416814, 20.139744], [3.753811, 6.028563, 0.43708], [5.376769, 3.938305, 1.133656], [3.788398, 1.797311, 1.674627], [5.27305, 6.740102, 2.482719], [3.860183, 4.603394, 3.427421], [5.481515, 2.282244, 3.72984], [2.6332, 6.789842, 4.987557], [5.605323, 8.371839, 14.75897], [4.021625, 6.197002, 14.263622], [5.66595, 4.121056, 13.439314], [4.056451, 9.079351, 12.709457], [5.634088, 6.9264, 12.050948], [4.052982, 4.819444, 11.336826], [5.645788, 2.696995, 10.594176], [4.062625, 7.641908, 9.936793], [5.64372, 5.522622, 9.195429], [4.058884, 3.413433, 8.486713], [5.660097, 1.266589, 7.815943], [4.09138, 6.214417, 7.101801], [5.63201, 4.140209, 6.279908], [4.036503, 1.968869, 5.787951], [1.026823, 3.594068, 15.585364], [7.070612, 8.172059, 16.826917], [8.594507, 5.843834, 17.148916], [6.870757, 3.721906, 18.079488], [8.543975, 8.647172, 18.910087], [6.958477, 6.517209, 19.452711], [8.517769, 4.423598, 20.160172], [6.929415, 6.02868, 0.45049], [8.544696, 3.940333, 1.201353], [6.960243, 1.81387, 1.693148], [8.421352, 6.762609, 2.503303], [7.046551, 4.616975, 3.502316], [8.654734, 2.337189, 3.737015], [5.780958, 6.795158, 4.967123], [8.773749, 8.373034, 14.757422], [7.191543, 6.19391, 14.267468], [8.835176, 4.118727, 13.435632], [7.225486, 9.078146, 12.708483], [8.802517, 6.925198, 12.047786], [7.222483, 4.819089, 11.334736], [8.812544, 2.698395, 10.593627], [7.231256, 7.642674, 9.92959], [8.809274, 5.519958, 9.187096], [7.229125, 3.412711, 8.472858], [8.815227, 1.274545, 7.812078], [7.264186, 6.214794, 7.074823], [8.788226, 4.127686, 6.239119], [7.223698, 1.970775, 5.737576]]}}, {"cell": "Σ5(210) tilt boundary with one Mn", "site": "in place of one W, 0.1 Å from site 4, 12 neighbours at 2.50–3.21 Å and the next at 3.96, +3.2 µB", "energy_from_the_grain_eV": -0.716, "dft_version": "0.2.0", "k_mesh": [4, 5, 2], "energy_eV": -866855.1657362205, "stress_GPa": [[3.9965, -0.086, -0.5945], [-0.086, 5.3671, 0.6756], [-0.5945, 0.6756, -0.202]], "total_site_moment_bohr_magnetons": 2.87, "start_made_by": "relaxation in the learned potential PET-OMat", "start_angstrom": {"symbols": ["W", "W", "W", "Mn", "W", "W", "W", "W", "W", "W", "W", "W", "W", "W", "W", "W", "W", "W", "W", "W", "W", "W", "W", "W", "W", "W", "W", "W", "W", "W", "W", "W", "W", "W", "W", "W", "W", "W", "W", "W", "W", "W", "W", "W", "W", "W", "W", "W", "W", "W", "W", "W", "W", "W", "W", "W", "W", "W", "W", "W", "W", "W", "W", "W", "W", "W", "W", "W", "W", "W", "W", "W", "W", "W", "W", "W", "W", "W", "W", "W", "W", "W", "W", "W"], "cell": [[9.5064, 0.0, 0.0], [0.0, 7.085652, 0.0], [0.0, 3.306638, 20.520443]], "positions": [[4.021942, 3.563044, 15.557672], [0.780647, 8.04544, 16.844598], [2.366584, 5.669336, 16.621183], [0.760333, 3.588429, 18.212905], [2.336729, 8.602786, 18.882856], [0.771851, 6.427136, 19.380724], [2.325682, 4.350288, 20.094103], [0.768207, 5.968231, 0.429222], [2.352702, 3.872309, 1.110743], [0.770218, 1.748076, 1.656608], [2.345933, 6.675443, 2.480607], [0.774393, 4.574272, 3.429763], [2.363967, 2.217435, 3.733776], [8.734667, 6.812282, 5.014093], [2.370932, 8.437636, 14.802882], [0.791351, 6.262901, 14.269654], [2.369813, 4.197843, 13.534659], [0.794126, 9.157312, 12.766372], [2.37599, 7.002315, 12.076278], [0.792556, 4.884956, 11.389475], [2.374934, 2.770316, 10.637696], [0.793465, 7.714226, 9.969614], [2.374091, 5.586204, 9.233164], [0.792169, 3.476447, 8.516218], [2.377821, 1.325528, 7.856215], [0.797148, 6.277865, 7.123833], [2.375248, 4.196249, 6.301109], [0.792004, 2.03248, 5.799763], [7.108027, 3.563044, 15.557672], [3.93304, 8.087395, 16.839486], [5.527593, 5.745137, 17.195871], [3.90434, 3.645622, 18.084896], [5.523418, 8.590195, 18.88288], [3.930378, 6.44029, 19.411198], [5.521407, 4.352237, 20.129002], [3.934512, 5.972543, 0.419089], [5.525051, 3.87884, 1.126576], [3.938364, 1.747514, 1.661816], [5.513533, 6.671592, 2.48819], [3.942862, 4.573485, 3.430336], [5.533847, 2.213047, 3.734268], [2.395303, 6.812282, 5.014093], [5.545204, 8.410565, 14.792938], [3.959269, 6.270922, 14.259815], [5.550348, 4.19477, 13.461709], [3.958666, 9.146728, 12.738454], [5.545369, 7.00124, 12.066774], [3.953326, 4.884586, 11.372323], [5.546665, 2.768059, 10.629208], [3.961624, 7.710814, 9.963469], [5.545756, 5.584692, 9.228667], [3.959446, 3.475567, 8.514863], [5.547326, 1.3251, 7.854399], [3.964734, 6.277036, 7.123899], [5.544551, 4.19586, 6.299413], [3.959763, 2.032702, 5.800101], [0.811785, 3.560957, 15.804851], [7.134653, 8.087395, 16.839486], [8.688601, 5.669336, 16.621183], [7.122726, 3.645622, 18.084896], [8.710106, 8.602786, 18.882856], [7.119723, 6.44029, 19.411198], [8.717132, 4.350288, 20.094103], [7.108301, 5.972543, 0.419089], [8.697399, 3.872309, 1.110743], [7.108472, 1.747514, 1.661816], [8.681132, 6.675443, 2.480607], [7.112324, 4.573485, 3.430336], [8.703726, 2.217435, 3.733776], [5.564985, 6.813092, 5.017819], [8.719476, 8.437636, 14.802882], [7.129832, 6.270922, 14.259815], [8.730882, 4.197843, 13.534659], [7.135986, 9.146728, 12.738454], [8.714747, 7.002315, 12.076278], [7.138186, 4.884586, 11.372323], [8.718396, 2.770316, 10.637696], [7.131705, 7.710814, 9.963469], [8.717421, 5.586204, 9.233164], [7.131291, 3.475567, 8.514863], [8.71683, 1.325528, 7.856215], [7.135961, 6.277036, 7.123899], [8.713853, 4.196249, 6.301109], [7.130644, 2.032702, 5.800101]]}, "relaxed_by_dft_angstrom": {"symbols": ["W", "W", "W", "Mn", "W", "W", "W", "W", "W", "W", "W", "W", "W", "W", "W", "W", "W", "W", "W", "W", "W", "W", "W", "W", "W", "W", "W", "W", "W", "W", "W", "W", "W", "W", "W", "W", "W", "W", "W", "W", "W", "W", "W", "W", "W", "W", "W", "W", "W", "W", "W", "W", "W", "W", "W", "W", "W", "W", "W", "W", "W", "W", "W", "W", "W", "W", "W", "W", "W", "W", "W", "W", "W", "W", "W", "W", "W", "W", "W", "W", "W", "W", "W", "W"], "cell": [[9.5064, 0.0, 0.0], [0.0, 7.085652, 0.0], [0.0, 3.306638, 20.520443]], "positions": [[4.063883, 3.58997, 15.573538], [0.761803, 7.972198, 16.861647], [2.394964, 5.66262, 16.468223], [0.696976, 3.609383, 18.106803], [2.288854, 8.528143, 18.904911], [0.701924, 6.375373, 19.447678], [2.263322, 4.309723, 20.147928], [0.678966, 5.938569, 0.427287], [2.271962, 3.82743, 1.139315], [0.689978, 1.690928, 1.692221], [2.201948, 6.631154, 2.49862], [0.722058, 4.524674, 3.422056], [2.338603, 2.189405, 3.753958], [8.897161, 6.806747, 5.003047], [2.392276, 8.498133, 14.795683], [0.815049, 6.325779, 14.242234], [2.405237, 4.2337, 13.497439], [0.82787, 9.178758, 12.741244], [2.415655, 7.036487, 12.069398], [0.834964, 4.921236, 11.371153], [2.420523, 2.801646, 10.629621], [0.839744, 7.743759, 9.961701], [2.419973, 5.614477, 9.228808], [0.837902, 3.50615, 8.5133], [2.432624, 1.35141, 7.860058], [0.874246, 6.305151, 7.134868], [2.411976, 4.220253, 6.295528], [0.833233, 2.0482, 5.813145], [7.182926, 3.587608, 15.55294], [3.916063, 8.099874, 16.854898], [5.491636, 5.710209, 17.227275], [3.826241, 3.604086, 18.123934], [5.454398, 8.542785, 18.908107], [3.867911, 6.399608, 19.435269], [5.437169, 4.303687, 20.158714], [3.847188, 5.922542, 0.450604], [5.447727, 3.834805, 1.141155], [3.85745, 1.698493, 1.687672], [5.371786, 6.629862, 2.509341], [3.890534, 4.518335, 3.448083], [5.508505, 2.201909, 3.754648], [2.559874, 6.799517, 5.005742], [5.56776, 8.471847, 14.798905], [3.981968, 6.331252, 14.253834], [5.584376, 4.236634, 13.471949], [3.995588, 9.179343, 12.737683], [5.582897, 7.032359, 12.069241], [4.001148, 4.919646, 11.365825], [5.589374, 2.800646, 10.629755], [4.008873, 7.742711, 9.96421], [5.589034, 5.612422, 9.226016], [4.006532, 3.505428, 8.508678], [5.603094, 1.352073, 7.859345], [4.043928, 6.306635, 7.13678], [5.580682, 4.222228, 6.29195], [4.003997, 2.043962, 5.808968], [0.845309, 3.553289, 15.612848], [7.105287, 8.067422, 16.85674], [8.677634, 5.673649, 16.498441], [6.989986, 3.5847, 18.110843], [8.637479, 8.529805, 18.894043], [7.049087, 6.390626, 19.426217], [8.612106, 4.309685, 20.127182], [7.018279, 5.921274, 0.442781], [8.620375, 3.829772, 1.132976], [7.031214, 1.696025, 1.681856], [8.543569, 6.632798, 2.49679], [7.061937, 4.521937, 3.435757], [8.675466, 2.198115, 3.751114], [5.732507, 6.805975, 5.00832], [8.741811, 8.493871, 14.805106], [7.158595, 6.327195, 14.254178], [8.762169, 4.23374, 13.490043], [7.168319, 9.174773, 12.73478], [8.752938, 7.036764, 12.069396], [7.172404, 4.919264, 11.366707], [8.759561, 2.801636, 10.628668], [7.176287, 7.74149, 9.963416], [8.759213, 5.615682, 9.228257], [7.175844, 3.50634, 8.509645], [8.771767, 1.352218, 7.860661], [7.213276, 6.307795, 7.137286], [8.748553, 4.224481, 6.298143], [7.172196, 2.049306, 5.809743]]}}], "run_times": ["r²SCAN equation of state in the DFT code (1 atoms): 12 s on 16 vCPUs (Intel Xeon).", "vibrations with the learned potential PET-OMat (128 atoms): 84 s on 16 vCPUs (AMD EPYC).", "search for sites, and vibrations, with the learned potential PET-OMat, 4 runs (84 to 128 atoms): 133 to 205 s each on 16 vCPUs (AMD EPYC).", "r²SCAN relaxation, 3 runs (84 to 128 atoms): 60 to 281 s each on 16 vCPUs (AMD EPYC, Intel Xeon).", "r²SCAN relaxation, 10 runs (84 to 128 atoms): 114 to 8,796 s each on 60 vCPUs (AMD EPYC).", "search for the boundary's structure with the learned potential PET-OMat, 3 runs (84 to 108 atoms): 39 to 58 s each on 16 vCPUs (AMD EPYC, Intel Xeon)."]}